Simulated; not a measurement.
{"material": "Re in hcp Co at 500 K", "family": "solutes at the grain boundaries of liners, plugs and other chip metals", "design": {"metal": "hcp Co", "solute": "Re", "kelvin": 500}, "subject": "A solute's segregation to high-angle grain boundaries of a metal", "method": "The DFT code: r²SCAN with PAW at 420 eV and Gaussian smearing of 0.2 eV, extrapolated to none, with spin where the host is Co, and a starting spin on solutes that may keep one. One solute lies in a crystal of 96 to 128 atoms, or at one of three high-angle boundaries in a periodic bicrystal of 80 to 112. The learned potential PET-OMat (or PET-MAD, for Ti, and for O and F in Co, Mo and W) picks up to four sites at each, and DFT relaxes them. The boundaries' widths, the harmonic vibrations and the thermal expansion come from such a potential. White and Coghlan's isotherm combines the sites. Each energy is corrected, from DFT's stress, for the strain that the cell would release if the grain could swell or the boundary widen. The boundary's stiffness is the potential's.", "check_against_measurements": {"summary": "No usable free energy of one solute was found measured in any of these metals, so the checks are on others. On fourteen pairs in Cu, Ni, Al, Pt and Nb, the change between two solutes was 0.28 eV off, against 0.46 for predicting no change, and on ten in Fe it was 0.55 against 0.35, mostly since P and S were 1.1 and 0.7 eV too strong, with nearly every large change in the right direction. The measured values were about 0.6 of ours, so the error grows with the strength. Four pairs in hcp metals were checked, which is too few for a verdict. Ca and Y in Mg (−0.37 and −0.25 eV) were near the −0.32 and −0.27 that we derived from single boundaries' profiles (Mouhib 2024, whose own value from the peak is about −0.16, and Robson 2016). Co and Cr in Zr were too strong by 1.2 and 0.5 eV, against tracer diffusion's −0.07 and 0 (Corvalán Moya 2007), and the cause is unchecked. In an as-grown Ru film, which needn't be at equilibrium, one impurity that segregates in our calculation wasn't enriched at the boundaries (Wang and co-workers). Nothing checks the deepest site or the added volume, and the clean boundaries' energies, which the reports print, failed a check against hot metals, by threefold in W and Mo.", "properties": {"free energy of segregation to the boundaries": {"bar": "unchecked", "least_change_taken_as_resolved": "0.7 eV"}}, "failed": {"a clean boundary's energy": "an error in a change of 0.60 in the logarithm, against a bar of 0.30 and 0.50 for predicting no change"}}, "limits": "Three ordered boundaries stand for a polycrystal's. The sites fill independently, so solutes neither attract nor repel one another, beyond their own images 5 to 10 Å away. Whether the solute would dissolve or precipitate isn't tested. A site is set aside if the boundary rebuilds around it and stays so without the solute. In the small cell one grain can slide about 1 Å towards a solute. Such sites are kept, and their number is rough. A solute with no preference comes out near −0.05 eV, since the sites that are counted can make several monolayers. The boundaries in Ti, hcp Co and Au include twins or other boundaries of low energy, since some that are more general rebuild in the potential. r²SCAN in the DFT code gives hcp Co a fault of −75 mJ/m², against a measured 27 (Korner 1983), and magnetises Pd, which is held nonmagnetic here. The causes are unchecked. A solute with spin starts from one state in each cell, and no lower one is sought. In test cells of non-magnetic metals, of which only Cu's had a grain boundary, other starts lowered none by more than 0.13 eV, except Co in Au (0.7 eV). At the twist boundaries of Ti and hcp Co, the k-mesh lacks some of the cell's symmetry along its long axis, which the DFT code may warn of. The effect wasn't measured.", "values": [{"property": "volume that one dissolved atom adds", "value": 3.653, "unit": "Å³"}, {"property": "free energy of segregation to the boundaries", "value": -0.15, "unit": "eV"}, {"property": "segregation energy at the deepest site that was calculated", "value": -0.188, "unit": "eV"}], "free_energy_of_segregation_eV_by_kelvin": {"400": -0.141, "500": -0.15, "600": -0.161, "700": -0.173, "800": -0.187, "900": -0.201}, "report": "Co is hcp here, with a = 2.471 Å, c = 4.017 Å and a bulk modulus of 233 GPa, and is ferromagnetic, with 1.88 µB an atom.\nIn the grain, Re (in place of one Co, 12 neighbours at 2.51 Å and the next at 3.48, -0.2 µB) changes the volume by +3.65 Å³, or +34% of one Co atom's. The learned potential PET-OMat relaxed that cell, and r²SCAN relaxed it further.\nThe energy to move one Re from the grain to each site, without vibrations, so that a negative one attracts it. The learned potential PET-OMat picked and first relaxed these sites, and r²SCAN in the DFT code relaxed them further wherever its forces asked for that. A site's number names a place in that clean boundary, and is the same for every solute in this metal. Its count can take in other sites that are nearly alike.\n  (11-22) twin, clean 0.46 J/m² at 0 K:\n    -0.19 eV, counted as 9.9 sites/nm² (in place of one Co, 0.0 Å from site 3, with like sites only 2.48 Å apart, 12 neighbours at 2.52–2.59 Å and the next at 3.43)\n    -0.03 eV, counted as 29.7 sites/nm² (in place of one Co, 0.0 Å from site 2, with like sites only 2.46 Å apart, 12 neighbours at 2.48–2.56 Å and the next at 3.43)\n    +0.02 eV, counted as 19.8 sites/nm² (in place of one Co, 0.1 Å from site 1, with like sites only 2.31 Å apart, 11 neighbours at 2.38–2.58 Å and the next at 3.28)\n    Sites set aside, since the metal stayed rebuilt in the potential once the solute was gone: 2.\n  (10-13) twin, clean 0.31 J/m² at 0 K:\n    -0.18 eV, counted as 5.3 sites/nm² (in place of one Co, 0.0 Å from site 4, with like sites only 2.47 Å apart, 12 neighbours at 2.51–2.60 Å and the next at 3.45)\n    -0.05 eV, counted as 21.4 sites/nm² (in place of one Co, 0.0 Å from site 7, with like sites only 2.45 Å apart, 12 neighbours at 2.45–2.59 Å and the next at 3.41)\n    +0.03 eV, counted as 21.4 sites/nm² (in place of one Co, 0.0 Å from site 8, with like sites only 2.47 Å apart, 12 neighbours at 2.48–2.56 Å and the next at 3.45)\n  Σ7(0001) twist, clean 0.39 J/m² at 0 K:\n    +0.03 eV, counted as 37.8 sites/nm² (in place of one Co, 0.0 Å from site 6, with like sites only 2.42 Å apart, 12 neighbours at 2.48–2.54 Å and the next at 3.46)\n    +0.05 eV, counted as 16.2 sites/nm² (in place of one Co, 0.0 Å from site 5, with like sites only 2.46 Å apart, 12 neighbours at 2.49–2.55 Å and the next at 3.42)\n    +0.06 eV, counted as 5.4 sites/nm² (in place of one Co, 0.0 Å from site 6, with like sites only 2.42 Å apart, 12 neighbours at 2.48–2.53 Å and the next at 3.44)\n    Sites set aside, since the metal stayed rebuilt in the potential once the solute was gone: 1.\nTo the three boundaries together, at 500 K and a quarter of a monolayer, the free energy of segregation is -0.15 eV. It would be -0.11 without the vibrations and thermal expansion, which are the learned potential's, on the structures that it relaxed.\nThe isotherm gives every solute a lone atom's energy, even on neighbouring sites. If only every second one could fill where like sites are marked as close, and no site but those listed, the free energy would be -0.12 eV.", "cells": [{"cell": "clean grain", "dft_version": "0.2.0", "k_mesh": [7, 7, 5], "energy_eV": -492626.2541884353, "stress_GPa": [[-0.0817, 0.0, -0.0], [0.0, -0.0817, -0.0], [-0.0, -0.0, -0.3744]], "total_site_moment_bohr_magnetons": 180.86, "start_made_by": "the ideal lattice", "start_angstrom": {"symbols": ["Co", "Co", "Co", "Co", "Co", "Co", "Co", "Co", "Co", "Co", "Co", "Co", "Co", "Co", "Co", "Co", "Co", "Co", "Co", "Co", "Co", "Co", "Co", "Co", "Co", "Co", "Co", "Co", "Co", "Co", "Co", "Co", "Co", "Co", "Co", "Co", "Co", "Co", "Co", "Co", "Co", "Co", "Co", "Co", "Co", "Co", "Co", "Co", "Co", "Co", "Co", "Co", "Co", "Co", "Co", "Co", "Co", "Co", "Co", "Co", "Co", "Co", "Co", "Co", "Co", "Co", "Co", "Co", "Co", "Co", "Co", "Co", "Co", "Co", "Co", "Co", "Co", "Co", "Co", "Co", "Co", "Co", "Co", "Co", "Co", "Co", "Co", "Co", "Co", "Co", "Co", "Co", "Co", "Co", "Co", "Co"], "cell": [[9.8848, 0.0, 0.0], [-4.9424, 8.560488, 0.0], [0.0, 0.0, 12.0507]], "positions": [[0.0, 0.0, 0.0], [0.0, 1.426748, 2.00845], [0.0, 0.0, 4.0169], [0.0, 1.426748, 6.02535], [0.0, 0.0, 8.0338], [0.0, 1.426748, 10.04225], [-1.2356, 2.140122, 0.0], [-1.2356, 3.56687, 2.00845], [-1.2356, 2.140122, 4.0169], [-1.2356, 3.56687, 6.02535], [-1.2356, 2.140122, 8.0338], [-1.2356, 3.56687, 10.04225], [-2.4712, 4.280244, 0.0], [-2.4712, 5.706992, 2.00845], [-2.4712, 4.280244, 4.0169], [-2.4712, 5.706992, 6.02535], [-2.4712, 4.280244, 8.0338], [-2.4712, 5.706992, 10.04225], [-3.7068, 6.420366, 0.0], [-3.7068, 7.847114, 2.00845], [-3.7068, 6.420366, 4.0169], [-3.7068, 7.847114, 6.02535], [-3.7068, 6.420366, 8.0338], [-3.7068, 7.847114, 10.04225], [2.4712, 0.0, 0.0], [2.4712, 1.426748, 2.00845], [2.4712, 0.0, 4.0169], [2.4712, 1.426748, 6.02535], [2.4712, 0.0, 8.0338], [2.4712, 1.426748, 10.04225], [1.2356, 2.140122, 0.0], [1.2356, 3.56687, 2.00845], [1.2356, 2.140122, 4.0169], [1.2356, 3.56687, 6.02535], [1.2356, 2.140122, 8.0338], [1.2356, 3.56687, 10.04225], [0.0, 4.280244, 0.0], [0.0, 5.706992, 2.00845], [0.0, 4.280244, 4.0169], [0.0, 5.706992, 6.02535], [0.0, 4.280244, 8.0338], [0.0, 5.706992, 10.04225], [-1.2356, 6.420366, 0.0], [-1.2356, 7.847114, 2.00845], [-1.2356, 6.420366, 4.0169], [-1.2356, 7.847114, 6.02535], [-1.2356, 6.420366, 8.0338], [-1.2356, 7.847114, 10.04225], [4.9424, 0.0, 0.0], [4.9424, 1.426748, 2.00845], [4.9424, 0.0, 4.0169], [4.9424, 1.426748, 6.02535], [4.9424, 0.0, 8.0338], [4.9424, 1.426748, 10.04225], [3.7068, 2.140122, 0.0], [3.7068, 3.56687, 2.00845], [3.7068, 2.140122, 4.0169], [3.7068, 3.56687, 6.02535], [3.7068, 2.140122, 8.0338], [3.7068, 3.56687, 10.04225], [2.4712, 4.280244, 0.0], [2.4712, 5.706992, 2.00845], [2.4712, 4.280244, 4.0169], [2.4712, 5.706992, 6.02535], [2.4712, 4.280244, 8.0338], [2.4712, 5.706992, 10.04225], [1.2356, 6.420366, 0.0], [1.2356, 7.847114, 2.00845], [1.2356, 6.420366, 4.0169], [1.2356, 7.847114, 6.02535], [1.2356, 6.420366, 8.0338], [1.2356, 7.847114, 10.04225], [7.4136, 0.0, 0.0], [7.4136, 1.426748, 2.00845], [7.4136, 0.0, 4.0169], [7.4136, 1.426748, 6.02535], [7.4136, 0.0, 8.0338], [7.4136, 1.426748, 10.04225], [6.178, 2.140122, 0.0], [6.178, 3.56687, 2.00845], [6.178, 2.140122, 4.0169], [6.178, 3.56687, 6.02535], [6.178, 2.140122, 8.0338], [6.178, 3.56687, 10.04225], [4.9424, 4.280244, 0.0], [4.9424, 5.706992, 2.00845], [4.9424, 4.280244, 4.0169], [4.9424, 5.706992, 6.02535], [4.9424, 4.280244, 8.0338], [4.9424, 5.706992, 10.04225], [3.7068, 6.420366, 0.0], [3.7068, 7.847114, 2.00845], [3.7068, 6.420366, 4.0169], [3.7068, 7.847114, 6.02535], [3.7068, 6.420366, 8.0338], [3.7068, 7.847114, 10.04225]]}, "relaxed_by_dft_angstrom": {"symbols": ["Co", "Co", "Co", "Co", "Co", "Co", "Co", "Co", "Co", "Co", "Co", "Co", "Co", "Co", "Co", "Co", "Co", "Co", "Co", "Co", "Co", "Co", "Co", "Co", "Co", "Co", "Co", "Co", "Co", "Co", "Co", "Co", "Co", "Co", "Co", "Co", "Co", "Co", "Co", "Co", "Co", "Co", "Co", "Co", "Co", "Co", "Co", "Co", "Co", "Co", "Co", "Co", "Co", "Co", "Co", "Co", "Co", "Co", "Co", "Co", "Co", "Co", "Co", "Co", "Co", "Co", "Co", "Co", "Co", "Co", "Co", "Co", "Co", "Co", "Co", "Co", "Co", "Co", "Co", "Co", "Co", "Co", "Co", "Co", "Co", "Co", "Co", "Co", "Co", "Co", "Co", "Co", "Co", "Co", "Co", "Co"], "cell": [[9.8848, 0.0, 0.0], [-4.9424, 8.560488, 0.0], [0.0, 0.0, 12.0507]], "positions": [[-0.0, 0.0, -0.0], [-0.0, 1.426748, 2.00845], [-0.0, 0.0, 4.0169], [-0.0, 1.426748, 6.02535], [-0.0, 0.0, 8.0338], [-0.0, 1.426748, 10.04225], [-1.2356, 2.140122, -0.0], [-1.2356, 3.56687, 2.00845], [-1.2356, 2.140122, 4.0169], [-1.2356, 3.56687, 6.02535], [-1.2356, 2.140122, 8.0338], [-1.2356, 3.56687, 10.04225], [-2.4712, 4.280244, -0.0], [-2.4712, 5.706992, 2.00845], [-2.4712, 4.280244, 4.0169], [-2.4712, 5.706992, 6.02535], [-2.4712, 4.280244, 8.0338], [-2.4712, 5.706992, 10.04225], [-3.7068, 6.420366, -0.0], [-3.7068, 7.847114, 2.00845], [-3.7068, 6.420366, 4.0169], [-3.7068, 7.847114, 6.02535], [-3.7068, 6.420366, 8.0338], [-3.7068, 7.847114, 10.04225], [2.4712, 0.0, -0.0], [2.4712, 1.426748, 2.00845], [2.4712, 0.0, 4.0169], [2.4712, 1.426748, 6.02535], [2.4712, 0.0, 8.0338], [2.4712, 1.426748, 10.04225], [1.2356, 2.140122, -0.0], [1.2356, 3.56687, 2.00845], [1.2356, 2.140122, 4.0169], [1.2356, 3.56687, 6.02535], [1.2356, 2.140122, 8.0338], [1.2356, 3.56687, 10.04225], [-0.0, 4.280244, -0.0], [-0.0, 5.706992, 2.00845], [-0.0, 4.280244, 4.0169], [-0.0, 5.706992, 6.02535], [-0.0, 4.280244, 8.0338], [-0.0, 5.706992, 10.04225], [-1.2356, 6.420366, -0.0], [-1.2356, 7.847114, 2.00845], [-1.2356, 6.420366, 4.0169], [-1.2356, 7.847114, 6.02535], [-1.2356, 6.420366, 8.0338], [-1.2356, 7.847114, 10.04225], [4.9424, 0.0, -0.0], [4.9424, 1.426748, 2.00845], [4.9424, 0.0, 4.0169], [4.9424, 1.426748, 6.02535], [4.9424, 0.0, 8.0338], [4.9424, 1.426748, 10.04225], [3.7068, 2.140122, -0.0], [3.7068, 3.56687, 2.00845], [3.7068, 2.140122, 4.0169], [3.7068, 3.56687, 6.02535], [3.7068, 2.140122, 8.0338], [3.7068, 3.56687, 10.04225], [2.4712, 4.280244, -0.0], [2.4712, 5.706992, 2.00845], [2.4712, 4.280244, 4.0169], [2.4712, 5.706992, 6.02535], [2.4712, 4.280244, 8.0338], [2.4712, 5.706992, 10.04225], [1.2356, 6.420366, -0.0], [1.2356, 7.847114, 2.00845], [1.2356, 6.420366, 4.0169], [1.2356, 7.847114, 6.02535], [1.2356, 6.420366, 8.0338], [1.2356, 7.847114, 10.04225], [7.4136, 0.0, -0.0], [7.4136, 1.426748, 2.00845], [7.4136, 0.0, 4.0169], [7.4136, 1.426748, 6.02535], [7.4136, 0.0, 8.0338], [7.4136, 1.426748, 10.04225], [6.178, 2.140122, -0.0], [6.178, 3.56687, 2.00845], [6.178, 2.140122, 4.0169], [6.178, 3.56687, 6.02535], [6.178, 2.140122, 8.0338], [6.178, 3.56687, 10.04225], [4.9424, 4.280244, -0.0], [4.9424, 5.706992, 2.00845], [4.9424, 4.280244, 4.0169], [4.9424, 5.706992, 6.02535], [4.9424, 4.280244, 8.0338], [4.9424, 5.706992, 10.04225], [3.7068, 6.420366, -0.0], [3.7068, 7.847114, 2.00845], [3.7068, 6.420366, 4.0169], [3.7068, 7.847114, 6.02535], [3.7068, 6.420366, 8.0338], [3.7068, 7.847114, 10.04225]]}}, {"cell": "grain with one Re", "site": "in place of one Co, 12 neighbours at 2.51 Å and the next at 3.48, -0.2 µB", "energy_from_the_grain_eV": 0.0, "dft_version": "0.2.0", "k_mesh": [7, 7, 5], "energy_eV": -498374.43731420726, "stress_GPa": [[-0.9771, -0.0, -0.0], [-0.0, -0.9771, -0.0], [-0.0, -0.0, -1.0836]], "total_site_moment_bohr_magnetons": 177.09, "start_made_by": "relaxation in the learned potential PET-OMat", "start_angstrom": {"symbols": ["Re", "Co", "Co", "Co", "Co", "Co", "Co", "Co", "Co", "Co", "Co", "Co", "Co", "Co", "Co", "Co", "Co", "Co", "Co", "Co", "Co", "Co", "Co", "Co", "Co", "Co", "Co", "Co", "Co", "Co", "Co", "Co", "Co", "Co", "Co", "Co", "Co", "Co", "Co", "Co", "Co", "Co", "Co", "Co", "Co", "Co", "Co", "Co", "Co", "Co", "Co", "Co", "Co", "Co", "Co", "Co", "Co", "Co", "Co", "Co", "Co", "Co", "Co", "Co", "Co", "Co", "Co", "Co", "Co", "Co", "Co", "Co", "Co", "Co", "Co", "Co", "Co", "Co", "Co", "Co", "Co", "Co", "Co", "Co", "Co", "Co", "Co", "Co", "Co", "Co", "Co", "Co", "Co", "Co", "Co", "Co"], "cell": [[9.8848, 0.0, 0.0], [-4.9424, 8.560488, 0.0], [0.0, 0.0, 12.0507]], "positions": [[0.000944, 0.003896, 0.004883], [0.000944, 1.451945, 2.036854], [0.000944, 0.003896, 4.016539], [0.000944, 1.429707, 6.030233], [0.000944, 0.003896, 8.043927], [0.000944, 1.451945, 10.023612], [-1.249862, 2.171275, 0.004883], [-1.235314, 3.573885, 2.017455], [-1.23866, 2.144956, 4.02876], [-1.234553, 3.571975, 6.030233], [-1.23866, 2.144956, 8.031706], [-1.235314, 3.573885, 10.043011], [-2.468427, 4.285196, 0.004883], [-2.467884, 5.708759, 2.017455], [-2.471065, 4.283673, 4.022522], [-2.469158, 5.710373, 6.030233], [-2.471065, 4.283673, 8.037944], [-2.467884, 5.708759, 10.043011], [-3.689854, 6.397466, 0.004883], [-3.687409, 7.84036, 2.036854], [-3.707046, 6.420326, 4.02876], [-3.706668, 7.851479, 6.030233], [-3.707046, 6.420326, 8.031706], [-3.687409, 7.84036, 10.023612], [2.503352, 0.003437, 0.004883], [2.46925, 1.428974, 2.009898], [2.474958, 0.006895, 4.02876], [2.474365, 1.431926, 6.030233], [2.474958, 0.006895, 8.031706], [2.46925, 1.428974, 10.050568], [1.25175, 2.171275, 0.004883], [1.237202, 3.573885, 2.017455], [1.240548, 2.144956, 4.02876], [1.236441, 3.571975, 6.030233], [1.240548, 2.144956, 8.031706], [1.237202, 3.573885, 10.043011], [0.000944, 4.284493, 0.004883], [0.000944, 5.710888, 2.013731], [0.000944, 4.284272, 4.023286], [0.000944, 5.710888, 6.030233], [0.000944, 4.284272, 8.03718], [0.000944, 5.710888, 10.046735], [-1.234351, 6.424086, 0.004883], [-1.231626, 7.850021, 2.017455], [-1.234542, 6.424196, 4.023286], [-1.233661, 7.850317, 6.030233], [-1.234542, 6.424196, 8.03718], [-1.231626, 7.850021, 10.043011], [4.943344, 0.001785, 0.004883], [4.943344, 1.429388, 2.011473], [4.943344, 0.004831, 4.022522], [4.943344, 1.431297, 6.030233], [4.943344, 0.004831, 8.037944], [4.943344, 1.429388, 10.048993], [3.709494, 2.145029, 0.004883], [3.706656, 3.571395, 2.011473], [3.708475, 2.14444, 4.019109], [3.708309, 3.57044, 6.030233], [3.708475, 2.14444, 8.041357], [3.706656, 3.571395, 10.048993], [2.470315, 4.285196, 0.004883], [2.469772, 5.708759, 2.017455], [2.472953, 4.283673, 4.022522], [2.471046, 5.710373, 6.030233], [2.472953, 4.283673, 8.037944], [2.469772, 5.708759, 10.043011], [1.236239, 6.424086, 0.004883], [1.233515, 7.850021, 2.017455], [1.23643, 6.424196, 4.023286], [1.235549, 7.850317, 6.030233], [1.23643, 6.424196, 8.03718], [1.233515, 7.850021, 10.043011], [7.383336, 0.003437, 0.004883], [7.417438, 1.428974, 2.009898], [7.41173, 0.006895, 4.02876], [7.412324, 1.431926, 6.030233], [7.41173, 0.006895, 8.031706], [7.417438, 1.428974, 10.050568], [6.177194, 2.145029, 0.004883], [6.180032, 3.571395, 2.011473], [6.178213, 2.14444, 4.019109], [6.178379, 3.57044, 6.030233], [6.178213, 2.14444, 8.041357], [6.180032, 3.571395, 10.048993], [4.943344, 4.28212, 0.004883], [4.943344, 5.71423, 2.009898], [4.943344, 4.283296, 4.019109], [4.943344, 5.708324, 6.030233], [4.943344, 4.283296, 8.041357], [4.943344, 5.71423, 10.050568], [3.691742, 6.397466, 0.004883], [3.689297, 7.84036, 2.036854], [3.708934, 6.420326, 4.02876], [3.708556, 7.851479, 6.030233], [3.708934, 6.420326, 8.031706], [3.689297, 7.84036, 10.023612]]}, "relaxed_by_dft_angstrom": {"symbols": ["Re", "Co", "Co", "Co", "Co", "Co", "Co", "Co", "Co", "Co", "Co", "Co", "Co", "Co", "Co", "Co", "Co", "Co", "Co", "Co", "Co", "Co", "Co", "Co", "Co", "Co", "Co", "Co", "Co", "Co", "Co", "Co", "Co", "Co", "Co", "Co", "Co", "Co", "Co", "Co", "Co", "Co", "Co", "Co", "Co", "Co", "Co", "Co", "Co", "Co", "Co", "Co", "Co", "Co", "Co", "Co", "Co", "Co", "Co", "Co", "Co", "Co", "Co", "Co", "Co", "Co", "Co", "Co", "Co", "Co", "Co", "Co", "Co", "Co", "Co", "Co", "Co", "Co", "Co", "Co", "Co", "Co", "Co", "Co", "Co", "Co", "Co", "Co", "Co", "Co", "Co", "Co", "Co", "Co", "Co", "Co"], "cell": [[9.8848, 0.0, 0.0], [-4.9424, 8.560488, 0.0], [0.0, 0.0, 12.0507]], "positions": [[0.000944, 0.003896, 0.004883], [0.000944, 1.455709, 2.047946], [0.000944, 0.003896, 4.011999], [0.000944, 1.431909, 6.030233], [0.000944, 0.003896, 8.048467], [0.000944, 1.455709, 10.01252], [-1.251605, 2.182987, 0.004883], [-1.236493, 3.577049, 2.017879], [-1.240392, 2.146758, 4.034141], [-1.233289, 3.573287, 6.030233], [-1.240392, 2.146758, 8.026325], [-1.236493, 3.577049, 10.042587], [-2.468798, 4.284982, 0.004883], [-2.465733, 5.706155, 2.017879], [-2.471561, 4.283387, 4.026719], [-2.467389, 5.710811, 6.030233], [-2.471561, 4.283387, 8.033747], [-2.465733, 5.706155, 10.042587], [-3.680583, 6.390099, 0.004883], [-3.68415, 7.838478, 2.047946], [-3.706352, 6.417925, 4.034141], [-3.704761, 7.850378, 6.030233], [-3.706352, 6.417925, 8.026325], [-3.68415, 7.838478, 10.01252], [2.514367, -0.000909, 0.004883], [2.466017, 1.427107, 2.001985], [2.477384, 0.007494, 4.034141], [2.475077, 1.432338, 6.030233], [2.477384, 0.007494, 8.026325], [2.466017, 1.427107, 10.058481], [1.253494, 2.182987, 0.004883], [1.238382, 3.577049, 2.017879], [1.24228, 2.146758, 4.034141], [1.235177, 3.573287, 6.030233], [1.24228, 2.146758, 8.026325], [1.238382, 3.577049, 10.042587], [0.000944, 4.292927, 0.004883], [0.000944, 5.710888, 2.021514], [0.000944, 4.282371, 4.024147], [0.000944, 5.710888, 6.030233], [0.000944, 4.282371, 8.036319], [0.000944, 5.710888, 10.038952], [-1.227047, 6.419869, 0.004883], [-1.228296, 7.84946, 2.017879], [-1.236188, 6.425147, 4.024147], [-1.233156, 7.848566, 6.030233], [-1.236188, 6.425147, 8.036319], [-1.228296, 7.84946, 10.042587], [4.943344, 0.002213, 0.004883], [4.943344, 1.429514, 2.015413], [4.943344, 0.005404, 4.026719], [4.943344, 1.432272, 6.030233], [4.943344, 0.005404, 8.033747], [4.943344, 1.429514, 10.045053], [3.713323, 2.14724, 0.004883], [3.706765, 3.571331, 2.015413], [3.7087, 2.14457, 4.015189], [3.709154, 3.569952, 6.030233], [3.7087, 2.14457, 8.045277], [3.706765, 3.571331, 10.045053], [2.470686, 4.284982, 0.004883], [2.467621, 5.706155, 2.017879], [2.473449, 4.283387, 4.026719], [2.469277, 5.710811, 6.030233], [2.473449, 4.283387, 8.033747], [2.467621, 5.706155, 10.042587], [1.228935, 6.419869, 0.004883], [1.230184, 7.84946, 2.017879], [1.238076, 6.425147, 4.024147], [1.235044, 7.848566, 6.030233], [1.238076, 6.425147, 8.036319], [1.230184, 7.84946, 10.042587], [7.372321, -0.000909, 0.004883], [7.420671, 1.427107, 2.001985], [7.409304, 0.007494, 4.034141], [7.411611, 1.432338, 6.030233], [7.409304, 0.007494, 8.026325], [7.420671, 1.427107, 10.058481], [6.173365, 2.14724, 0.004883], [6.179923, 3.571331, 2.015413], [6.177988, 2.14457, 4.015189], [6.177534, 3.569952, 6.030233], [6.177988, 2.14457, 8.045277], [6.179923, 3.571331, 10.045053], [4.943344, 4.277698, 0.004883], [4.943344, 5.717963, 2.001985], [4.943344, 4.283036, 4.015189], [4.943344, 5.707502, 6.030233], [4.943344, 4.283036, 8.045277], [4.943344, 5.717963, 10.058481], [3.682471, 6.390099, 0.004883], [3.686038, 7.838478, 2.047946], [3.70824, 6.417925, 4.034141], [3.706649, 7.850378, 6.030233], [3.70824, 6.417925, 8.026325], [3.686038, 7.838478, 10.01252]]}}, {"cell": "clean (11-22) twin boundary", "dft_version": "0.2.0", "k_mesh": [5, 5, 2], "energy_eV": -410519.5424346271, "stress_GPa": [[1.3604, -0.0, -0.0], [-0.0, 0.4799, -0.1752], [-0.0, -0.1752, 0.0908]], "total_site_moment_bohr_magnetons": 152.52, "start_made_by": "relaxation in the learned potential PET-OMat", "start_angstrom": {"symbols": ["Co", "Co", "Co", "Co", "Co", "Co", "Co", "Co", "Co", "Co", "Co", "Co", "Co", "Co", "Co", "Co", "Co", "Co", "Co", "Co", "Co", "Co", "Co", "Co", "Co", "Co", "Co", "Co", "Co", "Co", "Co", "Co", "Co", "Co", "Co", "Co", "Co", "Co", "Co", "Co", "Co", "Co", "Co", "Co", "Co", "Co", "Co", "Co", "Co", "Co", "Co", "Co", "Co", "Co", "Co", "Co", "Co", "Co", "Co", "Co", "Co", "Co", "Co", "Co", "Co", "Co", "Co", "Co", "Co", "Co", "Co", "Co", "Co", "Co", "Co", "Co", "Co", "Co", "Co", "Co"], "cell": [[4.280244, 4.716176, -0.0], [-4.280244, 4.716176, -0.0], [0.0, 0.786029, 21.322806]], "positions": [[0.723944, 2.575243, 16.57412], [1.429356, 4.933331, 16.57412], [-1.423323, 6.639956, 17.659697], [-0.703622, 8.998044, 17.659697], [-3.556902, 5.983425, 18.693677], [1.429957, 3.625337, 18.693677], [2.86173, 5.321001, 19.757704], [-0.70843, 7.679089, 19.757704], [0.722395, 4.665199, 20.803039], [-2.849339, 7.023287, 20.803039], [2.862517, 3.218918, 0.538792], [-0.709217, 5.577006, 0.538792], [0.721608, 2.563116, 1.584127], [-2.848552, 4.921204, 1.584127], [-1.41678, 6.616868, 2.648154], [3.570079, 4.25878, 2.648154], [0.716799, 1.244161, 3.682134], [1.4365, 3.602249, 3.682134], [-1.416178, 5.308874, 4.767712], [-0.710766, 7.666962, 4.767712], [3.580911, 5.60091, 15.579038], [-1.427612, 7.958998, 15.579038], [0.703545, 3.863299, 14.423604], [-2.830489, 6.221387, 14.423604], [-1.425213, 7.945922, 13.262714], [-0.701731, 5.587834, 13.262714], [0.724181, 2.568097, 12.275909], [1.429119, 4.926185, 12.275909], [-1.421159, 6.626844, 11.177672], [-0.705785, 8.984932, 11.177672], [0.718963, 1.257273, 10.164159], [1.434337, 3.615361, 10.164159], [-1.415941, 5.31602, 9.065922], [-0.711003, 7.674108, 9.065922], [0.714909, 4.65437, 8.079118], [1.438391, 2.296283, 8.079118], [2.843667, 4.020818, 6.918227], [-0.690367, 6.378906, 6.918227], [1.440789, 2.283207, 5.762793], [-3.567734, 4.641295, 5.762793], [0.723944, 7.291419, 16.57412], [-2.850888, 4.933331, 16.57412], [2.856921, 6.639956, 17.659697], [-0.703622, 4.281868, 17.659697], [0.723342, 5.983425, 18.693677], [1.429957, 8.341513, 18.693677], [-1.418514, 5.321001, 19.757704], [-0.70843, 2.962913, 19.757704], [0.722395, 9.381375, 20.803039], [1.430905, 7.023287, 20.803039], [-1.417727, 3.218918, 0.538792], [-0.709217, 0.86083, 0.538792], [0.721608, 7.279292, 1.584127], [1.431692, 4.921204, 1.584127], [-1.41678, 1.900692, 2.648154], [-0.710165, 4.25878, 2.648154], [0.716799, 5.960337, 3.682134], [-2.843743, 3.602249, 3.682134], [2.864065, 5.308874, 4.767712], [-0.710766, 2.950786, 4.767712], [-0.699333, 5.60091, 15.579038], [-1.427612, 3.242822, 15.579038], [0.703545, 8.579475, 14.423604], [1.449755, 6.221387, 14.423604], [-1.425213, 3.229747, 13.262714], [3.578513, 5.587834, 13.262714], [0.724181, 7.284273, 12.275909], [-2.851125, 4.926185, 12.275909], [2.859085, 6.626844, 11.177672], [-0.705785, 4.268756, 11.177672], [0.718963, 5.973449, 10.164159], [-2.845907, 3.615361, 10.164159], [2.864303, 5.31602, 9.065922], [-0.711003, 2.957932, 9.065922], [-3.565335, 4.65437, 8.079118], [1.438391, 7.012458, 8.079118], [-1.436577, 4.020818, 6.918227], [-0.690367, 1.66273, 6.918227], [1.440789, 6.999383, 5.762793], [0.71251, 4.641295, 5.762793]]}, "relaxed_by_dft_angstrom": {"symbols": ["Co", "Co", "Co", "Co", "Co", "Co", "Co", "Co", "Co", "Co", "Co", "Co", "Co", "Co", "Co", "Co", "Co", "Co", "Co", "Co", "Co", "Co", "Co", "Co", "Co", "Co", "Co", "Co", "Co", "Co", "Co", "Co", "Co", "Co", "Co", "Co", "Co", "Co", "Co", "Co", "Co", "Co", "Co", "Co", "Co", "Co", "Co", "Co", "Co", "Co", "Co", "Co", "Co", "Co", "Co", "Co", "Co", "Co", "Co", "Co", "Co", "Co", "Co", "Co", "Co", "Co", "Co", "Co", "Co", "Co", "Co", "Co", "Co", "Co", "Co", "Co", "Co", "Co", "Co", "Co"], "cell": [[4.280244, 4.716176, 0.0], [-4.280244, 4.716176, 0.0], [0.0, 0.786029, 21.322806]], "positions": [[0.732962, 2.529974, 16.562484], [1.420337, 4.888062, 16.562484], [-1.426936, 6.599823, 17.658093], [-0.700009, 8.957911, 17.658093], [-3.56011, 5.962594, 18.68955], [1.433165, 3.604506, 18.68955], [2.861705, 5.31477, 19.758347], [-0.708406, 7.672858, 19.758347], [0.724321, 4.660887, 20.80102], [-2.851266, 7.018975, 20.80102], [2.864443, 3.22323, 0.540811], [-0.711144, 5.581318, 0.540811], [0.721583, 2.569347, 1.583484], [-2.848528, 4.927435, 1.583484], [-1.419988, 6.637699, 2.652281], [3.573287, 4.279611, 2.652281], [0.713186, 1.284294, 3.683738], [1.440113, 3.642382, 3.683738], [-1.40716, 5.354143, 4.779347], [-0.719785, 7.712231, 4.779347], [3.563577, 5.572901, 15.574572], [-1.410278, 7.930989, 15.574572], [0.697778, 3.814383, 14.421093], [-2.824722, 6.172471, 14.421093], [-1.410593, 7.943969, 13.262418], [-0.716351, 5.585881, 13.262418], [0.733114, 2.537089, 12.284213], [1.420186, 4.895177, 12.284213], [-1.429402, 6.611504, 11.176826], [-0.697543, 8.969592, 11.176826], [0.71072, 1.272613, 10.165005], [1.442579, 3.630701, 10.165005], [-1.407008, 5.347028, 9.057618], [-0.719936, 7.705116, 9.057618], [0.729529, 4.656324, 8.079413], [1.423771, 2.298236, 8.079413], [2.8379, 4.069734, 6.920738], [-0.6846, 6.427822, 6.920738], [1.423455, 2.311216, 5.76726], [-3.5504, 4.669304, 5.76726], [0.732962, 7.24615, 16.562484], [-2.859907, 4.888062, 16.562484], [2.853308, 6.599823, 17.658093], [-0.700009, 4.241735, 17.658093], [0.720134, 5.962594, 18.68955], [1.433165, 8.320682, 18.68955], [-1.418539, 5.31477, 19.758347], [-0.708406, 2.956682, 19.758347], [0.724321, 9.377063, 20.80102], [1.428978, 7.018975, 20.80102], [-1.415801, 3.22323, 0.540811], [-0.711144, 0.865142, 0.540811], [0.721583, 7.285523, 1.583484], [1.431716, 4.927435, 1.583484], [-1.419988, 1.921523, 2.652281], [-0.706957, 4.279611, 2.652281], [0.713186, 6.00047, 3.683738], [-2.840131, 3.642382, 3.683738], [2.873084, 5.354143, 4.779347], [-0.719785, 2.996055, 4.779347], [-0.716667, 5.572901, 15.574572], [-1.410278, 3.214813, 15.574572], [0.697778, 8.530559, 14.421093], [1.455522, 6.172471, 14.421093], [-1.410593, 3.227793, 13.262418], [3.563893, 5.585881, 13.262418], [0.733114, 7.253265, 12.284213], [-2.860058, 4.895177, 12.284213], [2.850842, 6.611504, 11.176826], [-0.697543, 4.253416, 11.176826], [0.71072, 5.988789, 10.165005], [-2.837665, 3.630701, 10.165005], [2.873236, 5.347028, 9.057618], [-0.719936, 2.98894, 9.057618], [-3.550715, 4.656324, 8.079413], [1.423771, 7.014412, 8.079413], [-1.442344, 4.069734, 6.920738], [-0.6846, 1.711646, 6.920738], [1.423455, 7.027392, 5.76726], [0.729844, 4.669304, 5.76726]]}}, {"cell": "(11-22) twin boundary with one Re", "site": "in place of one Co, 0.0 Å from site 3, with like sites only 2.48 Å apart, 12 neighbours at 2.52–2.59 Å and the next at 3.43", "energy_from_the_grain_eV": -0.188, "dft_version": "0.2.0", "k_mesh": [5, 5, 2], "energy_eV": -416267.91669423814, "stress_GPa": [[0.2348, -0.2382, -0.0125], [-0.2382, -0.4198, -0.0707], [-0.0125, -0.0707, -0.7263]], "total_site_moment_bohr_magnetons": 149.35, "start_made_by": "relaxation in the learned potential PET-OMat", "start_angstrom": {"symbols": ["Co", "Co", "Co", "Co", "Co", "Co", "Co", "Co", "Co", "Co", "Co", "Co", "Co", "Co", "Co", "Co", "Co", "Co", "Co", "Co", "Co", "Co", "Co", "Co", "Co", "Co", "Co", "Co", "Co", "Co", "Co", "Co", "Co", "Co", "Co", "Co", "Co", "Co", "Co", "Co", "Co", "Co", "Co", "Co", "Co", "Co", "Co", "Co", "Co", "Co", "Co", "Co", "Co", "Co", "Co", "Co", "Co", "Co", "Co", "Co", "Co", "Co", "Co", "Re", "Co", "Co", "Co", "Co", "Co", "Co", "Co", "Co", "Co", "Co", "Co", "Co", "Co", "Co", "Co", "Co"], "cell": [[4.280244, 4.716176, 0.0], [-4.280244, 4.716176, 0.0], [0.0, 0.786029, 21.322806]], "positions": [[0.745962, 2.526729, 16.578682], [1.420972, 4.876099, 16.593804], [-1.421549, 6.600809, 17.672058], [-0.700608, 8.962059, 17.672196], [-3.558048, 5.961408, 18.703819], [1.436714, 3.59974, 18.708415], [2.863696, 5.314124, 19.770053], [-0.702912, 7.673943, 19.770903], [0.726144, 4.660134, 20.813159], [-2.847649, 7.018312, 20.813259], [2.866812, 3.223562, 0.54987], [-0.707894, 5.581821, 0.550207], [0.723951, 2.56881, 1.591838], [-2.845072, 4.927026, 1.592358], [-1.417633, 6.63732, 2.658968], [3.576482, 4.279368, 2.658414], [0.71536, 1.283484, 3.68944], [1.443675, 3.641891, 3.687929], [-1.40457, 5.354107, 4.783195], [-0.716558, 7.712953, 4.782471], [3.589498, 5.568399, 15.592], [-1.402993, 7.93814, 15.580716], [0.669798, 3.780961, 14.426038], [-2.813071, 6.165252, 14.425888], [-1.403074, 7.958796, 13.266645], [-0.740063, 5.59064, 13.253403], [0.746728, 2.540008, 12.278847], [1.422125, 4.888436, 12.262045], [-1.424104, 6.619718, 11.17262], [-0.697358, 8.980367, 11.172402], [0.713302, 1.278418, 10.161765], [1.446486, 3.632335, 10.154863], [-1.402658, 5.355375, 9.055926], [-0.714115, 7.713166, 9.055131], [0.731727, 4.662446, 8.077494], [1.427304, 2.302889, 8.077315], [2.839954, 4.073335, 6.922317], [-0.680606, 6.431261, 6.920603], [1.427191, 2.310245, 5.76808], [-3.548084, 4.667111, 5.768912], [0.725439, 7.253532, 16.591989], [-2.853254, 4.880728, 16.583742], [2.855433, 6.601312, 17.662102], [-0.692514, 4.244955, 17.677962], [0.725461, 5.962938, 18.704436], [1.438433, 8.321606, 18.707467], [-1.415181, 5.316226, 19.77046], [-0.70599, 2.95494, 19.769912], [0.726959, 9.377162, 20.812978], [1.432567, 7.018343, 20.812439], [-1.413516, 3.222963, 0.5504], [-0.707678, 0.865626, 0.550175], [0.723964, 7.284987, 1.591692], [1.43508, 4.927332, 1.591318], [-1.417563, 1.920857, 2.658965], [-0.703664, 4.279487, 2.658348], [0.715313, 5.999539, 3.688914], [-2.836481, 3.642092, 3.688072], [2.875823, 5.353866, 4.78309], [-0.716597, 2.996931, 4.782283], [-0.7412, 5.569934, 15.592667], [-1.388333, 3.226019, 15.598581], [0.711199, 8.55602, 14.426037], [1.463548, 6.169091, 14.425269], [-1.389142, 3.246863, 13.247883], [3.591377, 5.588591, 13.254058], [0.725099, 7.266471, 12.26392], [-2.852852, 4.893238, 12.272884], [2.852946, 6.619999, 11.183594], [-0.688747, 4.263262, 11.16648], [0.717395, 5.996279, 10.160028], [-2.831632, 3.638089, 10.156155], [2.875699, 5.353162, 9.056522], [-0.717709, 2.993659, 9.055896], [-3.5474, 4.664179, 8.077973], [1.4265, 7.020338, 8.076864], [-1.440167, 4.072726, 6.921845], [-0.680476, 1.714783, 6.920909], [1.427435, 7.025778, 5.767867], [0.732201, 4.667381, 5.768786]]}, "relaxed_by_dft_angstrom": {"symbols": ["Co", "Co", "Co", "Co", "Co", "Co", "Co", "Co", "Co", "Co", "Co", "Co", "Co", "Co", "Co", "Co", "Co", "Co", "Co", "Co", "Co", "Co", "Co", "Co", "Co", "Co", "Co", "Co", "Co", "Co", "Co", "Co", "Co", "Co", "Co", "Co", "Co", "Co", "Co", "Co", "Co", "Co", "Co", "Co", "Co", "Co", "Co", "Co", "Co", "Co", "Co", "Co", "Co", "Co", "Co", "Co", "Co", "Co", "Co", "Co", "Co", "Co", "Co", "Re", "Co", "Co", "Co", "Co", "Co", "Co", "Co", "Co", "Co", "Co", "Co", "Co", "Co", "Co", "Co", "Co"], "cell": [[4.280244, 4.716176, 0.0], [-4.280244, 4.716176, 0.0], [0.0, 0.786029, 21.322806]], "positions": [[0.751104, 2.521772, 16.58406], [1.418535, 4.866857, 16.60903], [-1.419625, 6.588055, 17.67716], [-0.702205, 8.954158, 17.684524], [-3.555679, 5.959316, 18.707939], [1.438632, 3.598437, 18.718601], [2.863112, 5.312213, 19.779511], [-0.7035, 7.6684, 19.776277], [0.724783, 4.65578, 20.815585], [-2.84647, 7.012433, 20.818318], [2.864343, 3.223643, 0.554408], [-0.706972, 5.58363, 0.55521], [0.72245, 2.571225, 1.592022], [-2.844093, 4.930385, 1.592885], [-1.421417, 6.639387, 2.659325], [3.578004, 4.281065, 2.658425], [0.713039, 1.292006, 3.689256], [1.443846, 3.651642, 3.688881], [-1.405547, 5.362791, 4.782731], [-0.717672, 7.721298, 4.78141], [3.609367, 5.562119, 15.603448], [-1.397482, 7.942231, 15.587231], [0.665387, 3.769952, 14.428286], [-2.811744, 6.171182, 14.428446], [-1.399492, 7.976736, 13.259827], [-0.750207, 5.597058, 13.247672], [0.751798, 2.541454, 12.275404], [1.416409, 4.886751, 12.24745], [-1.423582, 6.608656, 11.166261], [-0.698948, 8.974116, 11.160482], [0.715173, 1.28105, 10.157989], [1.44824, 3.635506, 10.144111], [-1.401735, 5.351913, 9.043693], [-0.718585, 7.710448, 9.047017], [0.731166, 4.652448, 8.076862], [1.426577, 2.291515, 8.073113], [2.83789, 4.081881, 6.914525], [-0.680524, 6.441599, 6.915523], [1.42585, 2.320166, 5.762821], [-3.54994, 4.676445, 5.764587], [0.728652, 7.259503, 16.60702], [-2.851186, 4.869081, 16.586912], [2.85366, 6.587919, 17.664261], [-0.692093, 4.232594, 17.687792], [0.722514, 5.960504, 18.714163], [1.440984, 8.32012, 18.718882], [-1.415926, 5.310834, 19.779739], [-0.704029, 2.946197, 19.774224], [0.723766, 9.374564, 20.818195], [1.43314, 7.016674, 20.818697], [-1.415681, 3.223298, 0.553302], [-0.706928, 0.866627, 0.555723], [0.721069, 7.287958, 1.592765], [1.435482, 4.929375, 1.592451], [-1.421434, 1.922768, 2.658176], [-0.701827, 4.280199, 2.658318], [0.71272, 6.00811, 3.688848], [-2.836233, 3.651216, 3.687774], [2.875277, 5.363608, 4.781875], [-0.716678, 3.00587, 4.781978], [-0.749473, 5.563798, 15.597415], [-1.389153, 3.220422, 15.602919], [0.714107, 8.574567, 14.427521], [1.46169, 6.155845, 14.428259], [-1.390532, 3.24933, 13.248285], [3.610996, 5.592277, 13.244036], [0.727623, 7.277611, 12.254264], [-2.851957, 4.886326, 12.272874], [2.85002, 6.607482, 11.181529], [-0.689088, 4.251211, 11.159271], [0.712401, 5.998591, 10.149893], [-2.830183, 3.639951, 10.147329], [2.876599, 5.353866, 9.044687], [-0.717311, 2.988202, 9.04986], [-3.550061, 4.655641, 8.076539], [1.425986, 7.012796, 8.071985], [-1.442082, 4.081487, 6.91594], [-0.680774, 1.723505, 6.915483], [1.426647, 7.036304, 5.760182], [0.732044, 4.678332, 5.765341]]}}, {"cell": "(11-22) twin boundary with one Re", "site": "in place of one Co, 0.0 Å from site 2, with like sites only 2.46 Å apart, 12 neighbours at 2.48–2.56 Å and the next at 3.43", "energy_from_the_grain_eV": -0.032, "dft_version": "0.2.0", "k_mesh": [5, 5, 2], "energy_eV": -416267.75635947724, "stress_GPa": [[0.2153, 0.0071, -0.0413], [0.0071, -0.5466, 0.0743], [-0.0413, 0.0743, -0.9588]], "total_site_moment_bohr_magnetons": 149.16, "start_made_by": "relaxation in the learned potential PET-OMat", "start_angstrom": {"symbols": ["Co", "Co", "Co", "Co", "Co", "Co", "Co", "Co", "Co", "Co", "Co", "Co", "Co", "Co", "Co", "Co", "Co", "Co", "Co", "Re", "Co", "Co", "Co", "Co", "Co", "Co", "Co", "Co", "Co", "Co", "Co", "Co", "Co", "Co", "Co", "Co", "Co", "Co", "Co", "Co", "Co", "Co", "Co", "Co", "Co", "Co", "Co", "Co", "Co", "Co", "Co", "Co", "Co", "Co", "Co", "Co", "Co", "Co", "Co", "Co", "Co", "Co", "Co", "Co", "Co", "Co", "Co", "Co", "Co", "Co", "Co", "Co", "Co", "Co", "Co", "Co", "Co", "Co", "Co", "Co"], "cell": [[4.280244, 4.716176, 0.0], [-4.280244, 4.716176, 0.0], [0.0, 0.786029, 21.322806]], "positions": [[0.734638, 2.531835, 16.566074], [1.423327, 4.890747, 16.565421], [-1.425151, 6.602076, 17.660049], [-0.697114, 8.960997, 17.658417], [-3.558363, 5.965081, 18.690481], [1.43658, 3.607362, 18.688566], [2.863658, 5.318755, 19.755459], [-0.704736, 7.677654, 19.754971], [0.727932, 4.663048, 20.797403], [-2.845499, 7.022493, 20.796659], [2.868991, 3.22744, 0.533497], [-0.702854, 5.584009, 0.528315], [0.724696, 2.573777, 1.576986], [-2.847828, 4.929866, 1.575406], [-1.424864, 6.635363, 2.623058], [3.578846, 4.301886, 2.625229], [0.724796, 1.285924, 3.689599], [1.42112, 3.652043, 3.67055], [-1.410189, 5.334187, 4.787028], [-0.713472, 7.716515, 4.782563], [3.566288, 5.575421, 15.579234], [-1.409836, 7.931821, 15.58013], [0.698825, 3.813323, 14.428126], [-2.822874, 6.170682, 14.427558], [-1.40958, 7.94139, 13.270906], [-0.714581, 5.584592, 13.271006], [0.735001, 2.534477, 12.29532], [1.422301, 4.892904, 12.294461], [-1.427555, 6.60846, 11.188239], [-0.695153, 8.966025, 11.189812], [0.71266, 1.26811, 10.180751], [1.444653, 3.627931, 10.177422], [-1.405793, 5.337125, 9.07897], [-0.718794, 7.702946, 9.074704], [0.732481, 4.647252, 8.090496], [1.428602, 2.289613, 8.101402], [2.835517, 4.080819, 6.951445], [-0.686427, 6.411785, 6.959818], [1.387738, 2.32516, 5.793324], [-3.514584, 4.691805, 5.80065], [0.734267, 7.248063, 16.566358], [-2.8572, 4.890748, 16.565772], [2.855105, 6.602412, 17.66016], [-0.69648, 4.245091, 17.657709], [0.722112, 5.965276, 18.690045], [1.436354, 8.323873, 18.688644], [-1.416327, 5.317638, 19.755703], [-0.704578, 2.962149, 19.7547], [0.726227, 9.381007, 20.798945], [1.432566, 7.025927, 20.797017], [-1.413064, 3.229524, 0.537292], [-0.707502, 0.875834, 0.529638], [0.724624, 7.290103, 1.586137], [1.440227, 4.931047, 1.57232], [-1.407393, 1.933255, 2.645952], [-0.700121, 4.298474, 2.644956], [0.741351, 5.994058, 3.670487], [-2.813218, 3.655925, 3.671187], [2.879628, 5.387833, 4.774292], [-0.709023, 3.007786, 4.778491], [-0.714176, 5.575191, 15.579274], [-1.41015, 3.215937, 15.580796], [0.698445, 8.529156, 14.428093], [1.457505, 6.170791, 14.427721], [-1.409318, 3.224439, 13.272398], [3.566114, 5.584079, 13.270707], [0.734099, 7.250302, 12.294852], [-2.857086, 4.89176, 12.295369], [2.851702, 6.608184, 11.190347], [-0.69476, 4.248755, 11.19118], [0.711597, 5.982592, 10.175636], [-2.835786, 3.623422, 10.179631], [2.875245, 5.347393, 9.076848], [-0.71772, 2.984111, 9.073648], [-3.546921, 4.652553, 8.101518], [1.421303, 7.010427, 8.090755], [-1.425552, 4.061834, 6.936501], [-0.684557, 1.702433, 6.935961], [1.458275, 7.027595, 5.789819], [0.743812, 4.692612, 5.768662]]}, "relaxed_by_dft_angstrom": {"symbols": ["Co", "Co", "Co", "Co", "Co", "Co", "Co", "Co", "Co", "Co", "Co", "Co", "Co", "Co", "Co", "Co", "Co", "Co", "Co", "Re", "Co", "Co", "Co", "Co", "Co", "Co", "Co", "Co", "Co", "Co", "Co", "Co", "Co", "Co", "Co", "Co", "Co", "Co", "Co", "Co", "Co", "Co", "Co", "Co", "Co", "Co", "Co", "Co", "Co", "Co", "Co", "Co", "Co", "Co", "Co", "Co", "Co", "Co", "Co", "Co", "Co", "Co", "Co", "Co", "Co", "Co", "Co", "Co", "Co", "Co", "Co", "Co", "Co", "Co", "Co", "Co", "Co", "Co", "Co", "Co"], "cell": [[4.280244, 4.716176, 0.0], [-4.280244, 4.716176, 0.0], [0.0, 0.786029, 21.322806]], "positions": [[0.732905, 2.523706, 16.562617], [1.422241, 4.883856, 16.563356], [-1.428376, 6.59466, 17.655484], [-0.696743, 8.954084, 17.655088], [-3.563006, 5.966636, 18.686461], [1.438255, 3.605547, 18.683117], [2.860155, 5.318269, 19.752783], [-0.705143, 7.67546, 19.749445], [0.724851, 4.662989, 20.785585], [-2.846087, 7.024084, 20.791625], [2.866698, 3.231806, 0.524994], [-0.701617, 5.584786, 0.515727], [0.7233, 2.587528, 1.571943], [-2.850682, 4.939156, 1.561066], [-1.421307, 6.629729, 2.608264], [3.571992, 4.321788, 2.609138], [0.733889, 1.293388, 3.68553], [1.410208, 3.657933, 3.656363], [-1.403832, 5.333174, 4.78859], [-0.715098, 7.720538, 4.775424], [3.565888, 5.567175, 15.581395], [-1.411363, 7.925616, 15.58341], [0.696796, 3.803645, 14.431487], [-2.821993, 6.162592, 14.43117], [-1.408783, 7.946855, 13.272851], [-0.71376, 5.58988, 13.271377], [0.736914, 2.532244, 12.302334], [1.422325, 4.890903, 12.303916], [-1.429365, 6.602335, 11.19606], [-0.691622, 8.960686, 11.196976], [0.712011, 1.26981, 10.188752], [1.446848, 3.632339, 10.186078], [-1.404123, 5.335956, 9.085], [-0.720296, 7.701447, 9.081996], [0.73618, 4.63502, 8.099699], [1.425332, 2.277753, 8.112939], [2.842046, 4.084938, 6.96895], [-0.696767, 6.399532, 6.970941], [1.379976, 2.336861, 5.810593], [-3.511588, 4.713428, 5.803478], [0.73277, 7.240052, 16.563904], [-2.858626, 4.882861, 16.563344], [2.85274, 6.595717, 17.656449], [-0.695642, 4.237395, 17.655595], [0.717691, 5.966753, 18.687313], [1.437927, 8.323136, 18.683737], [-1.421053, 5.316151, 19.750188], [-0.704518, 2.963566, 19.749374], [0.724194, 9.379896, 20.78775], [1.433671, 7.031308, 20.791668], [-1.413467, 3.234759, 0.531976], [-0.707489, 0.877088, 0.517363], [0.722153, 7.305957, 1.585098], [1.439186, 4.940817, 1.5533], [-1.406813, 1.939466, 2.637314], [-0.701428, 4.312164, 2.641921], [0.747612, 5.989967, 3.660674], [-2.803814, 3.658932, 3.665379], [2.885704, 5.402422, 4.775816], [-0.706967, 3.016785, 4.777989], [-0.714855, 5.56676, 15.581662], [-1.411055, 3.209761, 15.583943], [0.696967, 8.518879, 14.431594], [1.45987, 6.161749, 14.431183], [-1.409487, 3.229834, 13.27321], [3.567669, 5.587862, 13.271196], [0.735563, 7.247924, 12.301551], [-2.856405, 4.888883, 12.304857], [2.850065, 6.605498, 11.199809], [-0.690951, 4.2441, 11.197655], [0.709408, 5.986017, 10.182456], [-2.832983, 3.626416, 10.186723], [2.87725, 5.346793, 9.088348], [-0.718651, 2.979511, 9.07944], [-3.544999, 4.63888, 8.111163], [1.418286, 6.997974, 8.098247], [-1.422063, 4.060019, 6.939942], [-0.692493, 1.696265, 6.94349], [1.468724, 7.040836, 5.795297], [0.752078, 4.704997, 5.765103]]}}, {"cell": "(11-22) twin boundary with one Re", "site": "in place of one Co, 0.1 Å from site 1, with like sites only 2.31 Å apart, 11 neighbours at 2.38–2.58 Å and the next at 3.28", "energy_from_the_grain_eV": 0.022, "dft_version": "0.2.0", "k_mesh": [5, 5, 2], "energy_eV": -416267.7041189889, "stress_GPa": [[0.2779, 0.0153, 0.0796], [0.0153, -0.4358, -0.1565], [0.0796, -0.1565, -0.9139]], "total_site_moment_bohr_magnetons": 149.08, "start_made_by": "relaxation in the learned potential PET-OMat", "start_angstrom": {"symbols": ["Co", "Co", "Co", "Co", "Co", "Co", "Co", "Co", "Co", "Co", "Co", "Co", "Co", "Co", "Co", "Co", "Co", "Co", "Co", "Co", "Co", "Co", "Co", "Co", "Co", "Co", "Co", "Co", "Co", "Co", "Co", "Co", "Co", "Co", "Co", "Co", "Co", "Co", "Co", "Co", "Co", "Co", "Co", "Co", "Co", "Co", "Co", "Co", "Co", "Co", "Co", "Co", "Co", "Co", "Co", "Co", "Co", "Co", "Co", "Co", "Co", "Co", "Co", "Co", "Co", "Co", "Co", "Co", "Co", "Co", "Co", "Co", "Co", "Co", "Co", "Co", "Co", "Co", "Co", "Re"], "cell": [[4.280244, 4.716176, 0.0], [-4.280244, 4.716176, 0.0], [0.0, 0.786029, 21.322806]], "positions": [[0.737273, 2.530939, 16.56821], [1.425646, 4.889983, 16.567019], [-1.420956, 6.599756, 17.662557], [-0.693323, 8.958515, 17.660764], [-3.553025, 5.96268, 18.690591], [1.441311, 3.605548, 18.690249], [2.870506, 5.314159, 19.759067], [-0.698692, 7.672967, 19.757992], [0.73484, 4.661138, 20.799854], [-2.840121, 7.018752, 20.797266], [2.87454, 3.221774, 0.537772], [-0.697444, 5.581522, 0.536925], [0.731952, 2.566637, 1.573227], [-2.833825, 4.92783, 1.576333], [-1.401875, 6.631952, 2.645328], [3.587405, 4.276418, 2.645043], [0.726503, 1.290161, 3.671114], [1.463959, 3.632565, 3.661279], [-1.410305, 5.346817, 4.761136], [-0.712247, 7.705335, 4.782929], [3.566495, 5.574152, 15.582311], [-1.407506, 7.930163, 15.581786], [0.698427, 3.817685, 14.431167], [-2.824198, 6.17479, 14.429375], [-1.413825, 7.949422, 13.272353], [-0.717587, 5.590535, 13.271748], [0.726998, 2.540676, 12.300302], [1.416746, 4.90022, 12.298044], [-1.433929, 6.615238, 11.194444], [-0.700041, 8.977686, 11.18945], [0.701594, 1.282368, 10.175474], [1.443227, 3.626356, 10.196687], [-1.427557, 5.363092, 9.073855], [-0.726441, 7.710542, 9.076669], [0.700536, 4.652586, 8.174295], [1.402421, 2.33044, 8.076954], [2.870208, 4.054536, 6.939528], [-0.698014, 6.429308, 6.943868], [1.444053, 2.266373, 5.76571], [-3.547156, 4.668296, 5.767551], [0.737123, 7.247131, 16.568274], [-2.854401, 4.889604, 16.566833], [2.85902, 6.599866, 17.663108], [-0.69345, 4.242388, 17.660467], [0.726973, 5.962427, 18.691776], [1.441237, 8.321471, 18.690373], [-1.409746, 5.313744, 19.758804], [-0.698116, 2.957236, 19.757896], [0.733696, 9.377235, 20.798286], [1.440729, 7.019818, 20.797518], [-1.404032, 3.223915, 0.53756], [-0.699566, 0.864447, 0.537861], [0.734656, 7.287599, 1.574999], [1.444087, 4.928644, 1.578067], [-1.40891, 1.919963, 2.644604], [-0.690141, 4.278301, 2.650843], [0.728316, 6.010016, 3.670139], [-2.831232, 3.648399, 3.669697], [2.913065, 5.361, 4.762948], [-0.711881, 2.992406, 4.769819], [-0.713593, 5.573859, 15.581131], [-1.407585, 3.213562, 15.581818], [0.698461, 8.534988, 14.430616], [1.455176, 6.176446, 14.429289], [-1.412997, 3.235154, 13.272047], [3.561895, 5.590397, 13.27427], [0.729494, 7.26268, 12.298456], [-2.862381, 4.900371, 12.291845], [2.843741, 6.618012, 11.192363], [-0.701967, 4.258062, 11.184461], [0.70619, 6.00528, 10.189358], [-2.847577, 3.636834, 10.168324], [2.861815, 5.350065, 9.069944], [-0.745514, 2.982399, 9.07684], [-3.555646, 4.675704, 8.088863], [1.400505, 7.004222, 8.067602], [-1.466729, 4.068236, 6.951791], [-0.694078, 1.714123, 6.918765], [1.445709, 7.064258, 5.744608], [0.764121, 4.672116, 5.816521]]}, "relaxed_by_dft_angstrom": {"symbols": ["Co", "Co", "Co", "Co", "Co", "Co", "Co", "Co", "Co", "Co", "Co", "Co", "Co", "Co", "Co", "Co", "Co", "Co", "Co", "Co", "Co", "Co", "Co", "Co", "Co", "Co", "Co", "Co", "Co", "Co", "Co", "Co", "Co", "Co", "Co", "Co", "Co", "Co", "Co", "Co", "Co", "Co", "Co", "Co", "Co", "Co", "Co", "Co", "Co", "Co", "Co", "Co", "Co", "Co", "Co", "Co", "Co", "Co", "Co", "Co", "Co", "Co", "Co", "Co", "Co", "Co", "Co", "Co", "Co", "Co", "Co", "Co", "Co", "Co", "Co", "Co", "Co", "Co", "Co", "Re"], "cell": [[4.280244, 4.716176, 0.0], [-4.280244, 4.716176, 0.0], [0.0, 0.786029, 21.322806]], "positions": [[0.739794, 2.521602, 16.567797], [1.428155, 4.880443, 16.565779], [-1.421584, 6.592349, 17.660906], [-0.690738, 8.949652, 17.65911], [-3.555427, 5.960072, 18.689084], [1.444685, 3.604517, 18.689146], [2.868993, 5.310811, 19.755309], [-0.696497, 7.671415, 19.754925], [0.733462, 4.658844, 20.79333], [-2.838596, 7.015924, 20.790314], [2.872645, 3.225376, 0.532682], [-0.698779, 5.584035, 0.526978], [0.730799, 2.567072, 1.560168], [-2.837016, 4.931439, 1.568387], [-1.399548, 6.634186, 2.633112], [3.582414, 4.281675, 2.638305], [0.724671, 1.290817, 3.65774], [1.454027, 3.623867, 3.649562], [-1.419134, 5.334355, 4.741325], [-0.727481, 7.704846, 4.783691], [3.56947, 5.564926, 15.589611], [-1.404202, 7.920522, 15.584779], [0.699543, 3.80813, 14.43792], [-2.817495, 6.165364, 14.433698], [-1.413076, 7.96429, 13.272685], [-0.714519, 5.599245, 13.2766], [0.729046, 2.541429, 12.310383], [1.416381, 4.903296, 12.304837], [-1.431199, 6.611921, 11.208083], [-0.693034, 8.982636, 11.197413], [0.701558, 1.297041, 10.176586], [1.453169, 3.626512, 10.208899], [-1.432427, 5.378763, 9.080453], [-0.72046, 7.708247, 9.094226], [0.688999, 4.656833, 8.206562], [1.396261, 2.355696, 8.070004], [2.889214, 4.046409, 6.965274], [-0.708042, 6.432287, 6.93975], [1.445798, 2.242475, 5.75335], [-3.553729, 4.671946, 5.772512], [0.739438, 7.238207, 16.566807], [-2.852758, 4.880519, 16.566438], [2.857718, 6.593477, 17.661821], [-0.690075, 4.233892, 17.65914], [0.725481, 5.96093, 18.689252], [1.443524, 8.320572, 18.690076], [-1.411329, 5.310463, 19.754375], [-0.696352, 2.955883, 19.755551], [0.731284, 9.377665, 20.792508], [1.44154, 7.01832, 20.793196], [-1.407902, 3.228558, 0.53134], [-0.699757, 0.868203, 0.53015], [0.732802, 7.286846, 1.565247], [1.442198, 4.933314, 1.57147], [-1.412276, 1.926889, 2.631848], [-0.690158, 4.281556, 2.642365], [0.73307, 6.016558, 3.669258], [-2.837634, 3.651289, 3.664611], [2.922637, 5.361715, 4.755586], [-0.711011, 2.983231, 4.762279], [-0.710955, 5.563838, 15.587927], [-1.405478, 3.203505, 15.585284], [0.699301, 8.527015, 14.434507], [1.458833, 6.168441, 14.433123], [-1.411024, 3.251433, 13.272425], [3.564005, 5.599837, 13.280619], [0.732572, 7.267999, 12.309779], [-2.860865, 4.907633, 12.295266], [2.84792, 6.618438, 11.202612], [-0.694866, 4.261264, 11.185208], [0.713778, 6.01554, 10.195509], [-2.845232, 3.643507, 10.17612], [2.86295, 5.349966, 9.072516], [-0.754301, 2.98669, 9.077671], [-3.554411, 4.676999, 8.104608], [1.390953, 7.004035, 8.059925], [-1.474013, 4.074543, 6.954969], [-0.702735, 1.711232, 6.925086], [1.445323, 7.08176, 5.730894], [0.764746, 4.669264, 5.826368]]}}, {"cell": "clean (10-13) twin boundary", "dft_version": "0.2.0", "k_mesh": [5, 4, 2], "energy_eV": -492624.10364061885, "stress_GPa": [[1.2645, -0.041, 0.0491], [-0.041, -0.2056, 0.6245], [0.0491, 0.6245, -1.3736]], "total_site_moment_bohr_magnetons": 182.85, "start_made_by": "relaxation in the learned potential PET-OMat", "start_angstrom": {"symbols": ["Co", "Co", "Co", "Co", "Co", "Co", "Co", "Co", "Co", "Co", "Co", "Co", "Co", "Co", "Co", "Co", "Co", "Co", "Co", "Co", "Co", "Co", "Co", "Co", "Co", "Co", "Co", "Co", "Co", "Co", "Co", "Co", "Co", "Co", "Co", "Co", "Co", "Co", "Co", "Co", "Co", "Co", "Co", "Co", "Co", "Co", "Co", "Co", "Co", "Co", "Co", "Co", "Co", "Co", "Co", "Co", "Co", "Co", "Co", "Co", "Co", "Co", "Co", "Co", "Co", "Co", "Co", "Co", "Co", "Co", "Co", "Co", "Co", "Co", "Co", "Co", "Co", "Co", "Co", "Co", "Co", "Co", "Co", "Co", "Co", "Co", "Co", "Co", "Co", "Co", "Co", "Co", "Co", "Co", "Co", "Co"], "cell": [[7.4136, -0.0, -0.0], [-1.2356, 7.573413, -0.0], [-1.215007, 3.408036, 18.323157]], "positions": [[-0.071308, 6.622977, 14.481164], [2.400143, 10.134631, 14.23582], [1.165683, 8.470798, 15.61734], [-0.070311, 4.372035, 15.399248], [2.402095, 10.296046, 16.721732], [1.16606, 6.199172, 16.549107], [-0.068477, 4.54036, 17.865821], [-0.068237, 8.03134, 17.679883], [2.383431, 2.960263, 0.669732], [2.383671, 6.451243, 0.483794], [1.149134, 4.792431, 1.800508], [-0.086902, 0.695556, 1.627882], [2.385504, 6.619567, 2.950367], [1.149511, 2.520805, 2.732275], [-0.084949, 0.856972, 4.113794], [2.386501, 4.368625, 3.86845], [3.635179, 8.303129, 13.210129], [1.162331, 4.779273, 13.293184], [-0.075213, 2.949952, 12.064503], [-0.074289, 6.498415, 12.054003], [1.15883, 4.775444, 10.830948], [1.159183, 8.288173, 10.879035], [2.392717, 6.615387, 9.615849], [1.15929, 2.550564, 9.904503], [1.155904, 8.441039, 8.445111], [-0.077523, 4.376215, 8.733765], [1.156011, 2.70343, 7.470579], [1.156364, 6.216159, 7.518666], [2.389483, 4.493188, 6.295611], [2.390407, 8.041651, 6.285111], [1.152863, 6.21233, 5.05643], [1.151215, 2.688474, 5.139485], [2.399892, 6.622977, 14.481164], [4.871343, 10.134631, 14.23582], [3.636883, 8.470798, 15.61734], [2.400889, 4.372035, 15.399248], [4.873295, 10.296046, 16.721732], [3.63726, 6.199172, 16.549107], [2.402723, 4.54036, 17.865821], [2.402963, 8.03134, 17.679883], [4.854631, 2.960263, 0.669732], [4.854871, 6.451243, 0.483794], [3.620334, 4.792431, 1.800508], [2.384298, 0.695556, 1.627882], [4.856704, 6.619567, 2.950367], [3.620711, 2.520805, 2.732275], [2.386251, 0.856972, 4.113794], [4.857701, 4.368625, 3.86845], [-1.307221, 8.303129, 13.210129], [3.633531, 4.779273, 13.293184], [2.395987, 2.949952, 12.064503], [2.396911, 6.498415, 12.054003], [3.63003, 4.775444, 10.830948], [3.630383, 8.288173, 10.879035], [4.863917, 6.615387, 9.615849], [3.63049, 2.550564, 9.904503], [3.627104, 8.441039, 8.445111], [2.393677, 4.376215, 8.733765], [3.627211, 2.70343, 7.470579], [3.627564, 6.216159, 7.518666], [4.860683, 4.493188, 6.295611], [4.861607, 8.041651, 6.285111], [3.624063, 6.21233, 5.05643], [3.622415, 2.688474, 5.139485], [4.871092, 6.622977, 14.481164], [-0.071057, 10.134631, 14.23582], [-1.305517, 8.470798, 15.61734], [4.872089, 4.372035, 15.399248], [-0.069105, 10.296046, 16.721732], [-1.30514, 6.199172, 16.549107], [4.873923, 4.54036, 17.865821], [4.874163, 8.03134, 17.679883], [-0.087769, 2.960263, 0.669732], [-0.087529, 6.451243, 0.483794], [6.091534, 4.792431, 1.800508], [4.855498, 0.695556, 1.627882], [-0.085696, 6.619567, 2.950367], [6.091911, 2.520805, 2.732275], [4.857451, 0.856972, 4.113794], [-0.084699, 4.368625, 3.86845], [1.163979, 8.303129, 13.210129], [6.104731, 4.779273, 13.293184], [4.867187, 2.949952, 12.064503], [4.868111, 6.498415, 12.054003], [6.10123, 4.775444, 10.830948], [-1.312017, 8.288173, 10.879035], [-0.078483, 6.615387, 9.615849], [6.10169, 2.550564, 9.904503], [-1.315296, 8.441039, 8.445111], [4.864877, 4.376215, 8.733765], [6.098411, 2.70343, 7.470579], [6.098764, 6.216159, 7.518666], [-0.081717, 4.493188, 6.295611], [-0.080793, 8.041651, 6.285111], [6.095263, 6.21233, 5.05643], [6.093615, 2.688474, 5.139485]]}, "relaxed_by_dft_angstrom": {"symbols": ["Co", "Co", "Co", "Co", "Co", "Co", "Co", "Co", "Co", "Co", "Co", "Co", "Co", "Co", "Co", "Co", "Co", "Co", "Co", "Co", "Co", "Co", "Co", "Co", "Co", "Co", "Co", "Co", "Co", "Co", "Co", "Co", "Co", "Co", "Co", "Co", "Co", "Co", "Co", "Co", "Co", "Co", "Co", "Co", "Co", "Co", "Co", "Co", "Co", "Co", "Co", "Co", "Co", "Co", "Co", "Co", "Co", "Co", "Co", "Co", "Co", "Co", "Co", "Co", "Co", "Co", "Co", "Co", "Co", "Co", "Co", "Co", "Co", "Co", "Co", "Co", "Co", "Co", "Co", "Co", "Co", "Co", "Co", "Co", "Co", "Co", "Co", "Co", "Co", "Co", "Co", "Co", "Co", "Co", "Co", "Co"], "cell": [[7.4136, 0.0, 0.0], [-1.2356, 7.573413, 0.0], [-1.215007, 3.408036, 18.323157]], "positions": [[-0.06932, 6.64885, 14.47396], [2.400984, 10.188951, 14.239893], [1.166637, 8.493924, 15.610114], [-0.069882, 4.396785, 15.414468], [2.402877, 10.306472, 16.720107], [1.166482, 6.215333, 16.553379], [-0.067511, 4.54457, 17.866509], [-0.068581, 8.035026, 17.674411], [2.383775, 2.956576, 0.675203], [2.382705, 6.447033, 0.483105], [1.148712, 4.776269, 1.796236], [-0.087683, 0.68513, 1.629508], [2.385076, 6.594818, 2.935146], [1.148557, 2.497679, 2.739501], [-0.08579, 0.802652, 4.109722], [2.384514, 4.342753, 3.875654], [3.637808, 8.35349, 13.205769], [1.164238, 4.825351, 13.292336], [-0.073833, 2.960245, 12.063854], [-0.073758, 6.544958, 12.053278], [1.159217, 4.806254, 10.841246], [1.15712, 8.32475, 10.874947], [2.392562, 6.612077, 9.636264], [1.158405, 2.586865, 9.895426], [1.156789, 8.404738, 8.454189], [-0.077368, 4.379525, 8.713351], [1.158074, 2.666853, 7.474667], [1.155977, 6.185349, 7.508368], [2.388952, 4.446644, 6.296336], [2.389027, 8.031358, 6.285761], [1.150956, 6.166251, 5.057279], [1.148586, 2.638112, 5.143846], [2.40188, 6.64885, 14.47396], [4.872184, 10.188951, 14.239893], [3.637837, 8.493924, 15.610114], [2.401318, 4.396785, 15.414468], [4.874077, 10.306472, 16.720107], [3.637682, 6.215333, 16.553379], [2.403689, 4.54457, 17.866509], [2.402619, 8.035026, 17.674411], [4.854975, 2.956576, 0.675203], [4.853905, 6.447033, 0.483105], [3.619912, 4.776269, 1.796236], [2.383517, 0.68513, 1.629508], [4.856276, 6.594818, 2.935146], [3.619757, 2.497679, 2.739501], [2.38541, 0.802652, 4.109722], [4.855714, 4.342753, 3.875654], [-1.304592, 8.35349, 13.205769], [3.635438, 4.825351, 13.292336], [2.397367, 2.960245, 12.063854], [2.397442, 6.544958, 12.053278], [3.630417, 4.806254, 10.841246], [3.62832, 8.32475, 10.874947], [4.863762, 6.612077, 9.636264], [3.629605, 2.586865, 9.895426], [3.627989, 8.404738, 8.454189], [2.393832, 4.379525, 8.713351], [3.629274, 2.666853, 7.474667], [3.627177, 6.185349, 7.508368], [4.860152, 4.446644, 6.296336], [4.860227, 8.031358, 6.285761], [3.622156, 6.166251, 5.057279], [3.619786, 2.638112, 5.143846], [4.87308, 6.64885, 14.47396], [-0.070216, 10.188951, 14.239893], [-1.304563, 8.493924, 15.610114], [4.872518, 4.396785, 15.414468], [-0.068323, 10.306472, 16.720107], [-1.304718, 6.215333, 16.553379], [4.874889, 4.54457, 17.866509], [4.873819, 8.035026, 17.674411], [-0.087425, 2.956576, 0.675203], [-0.088495, 6.447033, 0.483105], [6.091112, 4.776269, 1.796236], [4.854717, 0.68513, 1.629508], [-0.086124, 6.594818, 2.935146], [6.090957, 2.497679, 2.739501], [4.85661, 0.802652, 4.109722], [-0.086686, 4.342753, 3.875654], [1.166608, 8.35349, 13.205769], [6.106638, 4.825351, 13.292336], [4.868567, 2.960245, 12.063854], [4.868642, 6.544958, 12.053278], [6.101617, 4.806254, 10.841246], [-1.31408, 8.32475, 10.874947], [-0.078638, 6.612077, 9.636264], [6.100805, 2.586865, 9.895426], [-1.314411, 8.404738, 8.454189], [4.865032, 4.379525, 8.713351], [6.100474, 2.666853, 7.474667], [6.098377, 6.185349, 7.508368], [-0.082248, 4.446644, 6.296336], [-0.082173, 8.031358, 6.285761], [6.093356, 6.166251, 5.057279], [6.090986, 2.638112, 5.143846]]}}, {"cell": "(10-13) twin boundary with one Re", "site": "in place of one Co, 0.0 Å from site 4, with like sites only 2.47 Å apart, 12 neighbours at 2.51–2.60 Å and the next at 3.45", "energy_from_the_grain_eV": -0.176, "dft_version": "0.2.0", "k_mesh": [5, 4, 2], "energy_eV": -498372.4655864494, "stress_GPa": [[0.4739, -0.0374, 0.0272], [-0.0374, -0.7892, 0.6623], [0.0272, 0.6623, -2.1862]], "total_site_moment_bohr_magnetons": 179.83, "start_made_by": "relaxation in the learned potential PET-OMat", "start_angstrom": {"symbols": ["Co", "Co", "Co", "Co", "Co", "Co", "Co", "Co", "Co", "Co", "Co", "Co", "Co", "Co", "Co", "Co", "Co", "Co", "Co", "Co", "Co", "Co", "Co", "Co", "Co", "Co", "Co", "Co", "Co", "Re", "Co", "Co", "Co", "Co", "Co", "Co", "Co", "Co", "Co", "Co", "Co", "Co", "Co", "Co", "Co", "Co", "Co", "Co", "Co", "Co", "Co", "Co", "Co", "Co", "Co", "Co", "Co", "Co", "Co", "Co", "Co", "Co", "Co", "Co", "Co", "Co", "Co", "Co", "Co", "Co", "Co", "Co", "Co", "Co", "Co", "Co", "Co", "Co", "Co", "Co", "Co", "Co", "Co", "Co", "Co", "Co", "Co", "Co", "Co", "Co", "Co", "Co", "Co", "Co", "Co", "Co"], "cell": [[7.4136, 0.0, 0.0], [-1.2356, 7.573413, 0.0], [-1.215007, 3.408036, 18.323157]], "positions": [[-0.065073, 6.653946, 14.479807], [2.404619, 10.19309, 14.24692], [1.169184, 8.498929, 15.616895], [-0.066967, 4.401314, 15.419987], [2.405017, 10.311278, 16.724894], [1.169443, 6.220331, 16.55724], [-0.065895, 4.549447, 17.869183], [-0.066623, 8.039681, 17.677751], [2.384588, 2.962252, 0.677305], [2.383876, 6.450787, 0.486856], [1.147312, 4.781748, 1.798283], [-0.085882, 0.689986, 1.631672], [2.385284, 6.600016, 2.942235], [1.147232, 2.504979, 2.739341], [-0.085457, 0.802266, 4.114536], [2.377752, 4.350756, 3.87297], [3.643856, 8.357439, 13.215605], [1.166568, 4.829633, 13.299712], [-0.072304, 2.9648, 12.071421], [-0.072558, 6.548953, 12.060587], [1.158826, 4.811314, 10.849275], [1.153667, 8.328681, 10.890835], [2.391398, 6.617562, 9.640257], [1.156145, 2.592109, 9.905137], [1.144016, 8.414541, 8.483846], [-0.077884, 4.375963, 8.717818], [1.164208, 2.663571, 7.477919], [1.147237, 6.176769, 7.523641], [2.387788, 4.457647, 6.301165], [2.387397, 8.063588, 6.287973], [1.142607, 6.156434, 5.052141], [1.151655, 2.633465, 5.150411], [2.406297, 6.653162, 14.480281], [4.87561, 10.193393, 14.245816], [3.640174, 8.498646, 15.616602], [2.404209, 4.401154, 15.419368], [4.876183, 10.311076, 16.724137], [3.64127, 6.219886, 16.557572], [2.405464, 4.549845, 17.867939], [2.404952, 8.039363, 17.678673], [4.856386, 2.962456, 0.677248], [4.855661, 6.451514, 0.485884], [3.620257, 4.781187, 1.798749], [2.385017, 0.68892, 1.626107], [4.857083, 6.598821, 2.935535], [3.620412, 2.498753, 2.740785], [2.373737, 0.811825, 4.089107], [4.862194, 4.348168, 3.871654], [-1.29837, 8.358005, 13.210922], [3.638175, 4.829239, 13.29914], [2.398373, 2.965708, 12.07119], [2.398777, 6.546717, 12.060242], [3.631265, 4.809742, 10.848505], [3.6225, 8.328632, 10.891893], [4.862841, 6.616465, 9.645516], [3.628568, 2.585418, 9.897719], [3.640848, 8.414084, 8.483607], [2.388716, 4.386601, 8.725259], [3.631557, 2.706646, 7.493943], [3.633021, 6.175803, 7.524098], [4.86267, 4.446774, 6.300555], [4.88021, 8.017828, 6.290456], [3.628399, 6.156055, 5.051243], [3.617561, 2.681789, 5.128727], [4.877656, 6.653969, 14.479956], [-0.066535, 10.193231, 14.24617], [-1.301952, 8.499008, 15.614485], [4.875439, 4.401548, 15.41938], [-0.066212, 10.311119, 16.724809], [-1.301342, 6.220432, 16.556803], [4.877758, 4.549274, 17.869079], [4.876361, 8.039712, 17.676899], [-0.086214, 2.961288, 0.676795], [-0.087609, 6.451966, 0.485972], [6.092451, 4.780045, 1.796256], [4.854856, 0.689003, 1.624598], [-0.086512, 6.595605, 2.93715], [6.093912, 2.502988, 2.738714], [4.867754, 0.811206, 4.088175], [-0.088899, 4.338938, 3.881488], [1.173778, 8.357302, 13.215668], [6.109414, 4.829901, 13.300103], [4.86993, 2.965639, 12.071445], [4.870119, 6.548034, 12.060456], [6.103158, 4.809779, 10.850684], [-1.317091, 8.328954, 10.881588], [-0.080165, 6.612629, 9.644479], [6.101321, 2.590123, 9.906794], [-1.313308, 8.403688, 8.457682], [4.872468, 4.384834, 8.726301], [6.098141, 2.661089, 7.47903], [6.098555, 6.183504, 7.516343], [-0.084761, 4.445122, 6.300722], [-0.104993, 8.019556, 6.290392], [6.093642, 6.164345, 5.05894], [6.082574, 2.630191, 5.150828]]}, "relaxed_by_dft_angstrom": {"symbols": ["Co", "Co", "Co", "Co", "Co", "Co", "Co", "Co", "Co", "Co", "Co", "Co", "Co", "Co", "Co", "Co", "Co", "Co", "Co", "Co", "Co", "Co", "Co", "Co", "Co", "Co", "Co", "Co", "Co", "Re", "Co", "Co", "Co", "Co", "Co", "Co", "Co", "Co", "Co", "Co", "Co", "Co", "Co", "Co", "Co", "Co", "Co", "Co", "Co", "Co", "Co", "Co", "Co", "Co", "Co", "Co", "Co", "Co", "Co", "Co", "Co", "Co", "Co", "Co", "Co", "Co", "Co", "Co", "Co", "Co", "Co", "Co", "Co", "Co", "Co", "Co", "Co", "Co", "Co", "Co", "Co", "Co", "Co", "Co", "Co", "Co", "Co", "Co", "Co", "Co", "Co", "Co", "Co", "Co", "Co", "Co"], "cell": [[7.4136, 0.0, 0.0], [-1.2356, 7.573413, 0.0], [-1.215007, 3.408036, 18.323157]], "positions": [[-0.065212, 6.64632, 14.480828], [2.405663, 10.187837, 14.250045], [1.168814, 8.494619, 15.616756], [-0.066119, 4.397234, 15.422362], [2.404838, 10.309877, 16.721488], [1.168833, 6.216858, 16.561089], [-0.067785, 4.549119, 17.862067], [-0.066404, 8.037507, 17.679021], [2.383821, 2.961805, 0.673362], [2.384575, 6.447814, 0.489606], [1.14733, 4.784352, 1.787694], [-0.085195, 0.69193, 1.635267], [2.387041, 6.611213, 2.934603], [1.144811, 2.51078, 2.737313], [-0.084006, 0.804365, 4.110733], [2.375654, 4.359624, 3.863475], [3.644466, 8.347579, 13.226576], [1.16823, 4.818295, 13.295526], [-0.074031, 2.953187, 12.078302], [-0.073076, 6.54015, 12.067488], [1.157111, 4.800966, 10.858791], [1.146079, 8.327684, 10.900814], [2.391396, 6.619717, 9.64391], [1.149518, 2.592781, 9.907767], [1.147035, 8.429938, 8.50528], [-0.080565, 4.373153, 8.717865], [1.171393, 2.666395, 7.479174], [1.138111, 6.180966, 7.525787], [2.383425, 4.485087, 6.300899], [2.385993, 8.069663, 6.288764], [1.134999, 6.162525, 5.050088], [1.162981, 2.636741, 5.149862], [2.406319, 6.644035, 14.479529], [4.876768, 10.186648, 14.249238], [3.639863, 8.492675, 15.61755], [2.402855, 4.396976, 15.423538], [4.87704, 10.309575, 16.717102], [3.640831, 6.215892, 16.560026], [2.405938, 4.550618, 17.861607], [2.404943, 8.038217, 17.677032], [4.857639, 2.96294, 0.672169], [4.8568, 6.450042, 0.484943], [3.620672, 4.785036, 1.792375], [2.383086, 0.691524, 1.616776], [4.85675, 6.605565, 2.922027], [3.621644, 2.498594, 2.741066], [2.373433, 0.826693, 4.070682], [4.868075, 4.355898, 3.8649], [-1.295751, 8.348375, 13.215359], [3.638375, 4.818252, 13.296861], [2.399183, 2.953823, 12.073895], [2.398369, 6.538699, 12.061392], [3.629286, 4.801427, 10.857415], [3.621764, 8.32858, 10.901463], [4.858517, 6.616455, 9.655048], [3.62571, 2.582788, 9.896093], [3.637964, 8.433645, 8.501904], [2.384878, 4.392084, 8.732365], [3.628391, 2.734809, 7.503759], [3.639663, 6.179309, 7.528601], [4.869763, 4.459407, 6.299475], [4.896144, 8.011421, 6.291817], [3.635526, 6.15975, 5.047281], [3.617175, 2.719789, 5.11088], [4.878373, 6.645251, 14.479846], [-0.067115, 10.187199, 14.248327], [-1.302246, 8.494645, 15.613094], [4.874718, 4.396763, 15.423385], [-0.065956, 10.309251, 16.720843], [-1.301534, 6.219243, 16.557253], [4.879338, 4.547957, 17.862023], [4.876568, 8.036922, 17.678719], [-0.086271, 2.960124, 0.66832], [-0.08792, 6.453372, 0.48237], [6.095072, 4.781556, 1.7915], [4.856731, 0.691713, 1.616661], [-0.086333, 6.596448, 2.925671], [6.096359, 2.504245, 2.735645], [4.868074, 0.829307, 4.073439], [-0.087663, 4.340013, 3.880899], [1.176894, 8.34735, 13.225459], [6.109521, 4.818502, 13.297882], [4.870263, 2.956339, 12.073038], [4.868924, 6.539018, 12.065955], [6.101916, 4.801618, 10.856035], [-1.319396, 8.320307, 10.879465], [-0.080229, 6.607522, 9.652532], [6.100952, 2.587087, 9.909837], [-1.312386, 8.402858, 8.461008], [4.873955, 4.389042, 8.730933], [6.096406, 2.666201, 7.482225], [6.098955, 6.17993, 7.520959], [-0.083031, 4.444513, 6.298147], [-0.122309, 8.012061, 6.2911], [6.09445, 6.163431, 5.053313], [6.08233, 2.635565, 5.147624]]}}, {"cell": "(10-13) twin boundary with one Re", "site": "in place of one Co, 0.0 Å from site 7, with like sites only 2.45 Å apart, 12 neighbours at 2.45–2.59 Å and the next at 3.41", "energy_from_the_grain_eV": -0.046, "dft_version": "0.2.0", "k_mesh": [5, 4, 2], "energy_eV": -498372.33258419135, "stress_GPa": [[0.4019, -0.0316, 0.0202], [-0.0316, -1.0606, 0.6194], [0.0202, 0.6194, -2.3459]], "total_site_moment_bohr_magnetons": 179.66, "start_made_by": "relaxation in the learned potential PET-OMat", "start_angstrom": {"symbols": ["Co", "Co", "Co", "Co", "Co", "Co", "Co", "Co", "Co", "Co", "Co", "Co", "Co", "Co", "Co", "Co", "Co", "Re", "Co", "Co", "Co", "Co", "Co", "Co", "Co", "Co", "Co", "Co", "Co", "Co", "Co", "Co", "Co", "Co", "Co", "Co", "Co", "Co", "Co", "Co", "Co", "Co", "Co", "Co", "Co", "Co", "Co", "Co", "Co", "Co", "Co", "Co", "Co", "Co", "Co", "Co", "Co", "Co", "Co", "Co", "Co", "Co", "Co", "Co", "Co", "Co", "Co", "Co", "Co", "Co", "Co", "Co", "Co", "Co", "Co", "Co", "Co", "Co", "Co", "Co", "Co", "Co", "Co", "Co", "Co", "Co", "Co", "Co", "Co", "Co", "Co", "Co", "Co", "Co", "Co", "Co"], "cell": [[7.4136, 0.0, 0.0], [-1.2356, 7.573413, 0.0], [-1.215007, 3.408036, 18.323157]], "positions": [[-0.075842, 6.672658, 14.492254], [2.400184, 10.198472, 14.244444], [1.173736, 8.494269, 15.625966], [-0.081846, 4.398122, 15.445693], [2.406226, 10.30587, 16.732208], [1.168865, 6.216214, 16.557451], [-0.065123, 4.548653, 17.88199], [-0.06749, 8.037589, 17.682342], [2.384346, 2.96078, 0.681727], [2.383474, 6.448933, 0.49153], [1.148464, 4.779429, 1.802369], [-0.087636, 0.687858, 1.637121], [2.385262, 6.597204, 2.941104], [1.149048, 2.50061, 2.744072], [-0.086426, 0.80524, 4.114341], [2.383557, 4.345645, 3.879586], [3.645534, 8.366463, 13.210117], [1.166618, 4.815134, 13.298097], [-0.088281, 2.942676, 12.056957], [-0.084171, 6.570652, 12.041642], [1.161239, 4.81757, 10.809289], [1.153348, 8.324347, 10.868904], [2.39559, 6.617102, 9.634111], [1.159482, 2.591605, 9.894532], [1.158533, 8.407808, 8.453228], [-0.07942, 4.381571, 8.707913], [1.160882, 2.67027, 7.47433], [1.15708, 6.187515, 7.508573], [2.389019, 4.449911, 6.296967], [2.389294, 8.033892, 6.288024], [1.150849, 6.169219, 5.060311], [1.145649, 2.640487, 5.145945], [2.415149, 6.673088, 14.489684], [4.877836, 10.202779, 14.244655], [3.641599, 8.505258, 15.617094], [2.417023, 4.398447, 15.444781], [4.872784, 10.307404, 16.73314], [3.640846, 6.221519, 16.563195], [2.404468, 4.548022, 17.881186], [2.40552, 8.036801, 17.683352], [4.855637, 2.959137, 0.682963], [4.854343, 6.450055, 0.492268], [3.620019, 4.77893, 1.803334], [2.384479, 0.68744, 1.638076], [4.85624, 6.597047, 2.941612], [3.620081, 2.500541, 2.74465], [2.384869, 0.805416, 4.114202], [4.854701, 4.345508, 3.881391], [-1.307184, 8.354333, 13.210911], [3.661234, 4.83838, 13.300629], [2.415891, 2.939459, 12.055375], [2.413797, 6.570388, 12.040795], [3.628815, 4.807985, 10.850221], [3.628468, 8.34115, 10.874957], [4.862954, 6.618172, 9.640633], [3.631829, 2.593244, 9.890364], [3.630256, 8.408227, 8.454652], [2.399903, 4.38177, 8.708522], [3.633693, 2.670583, 7.475094], [3.628523, 6.189327, 7.510113], [4.860054, 4.449972, 6.300486], [4.86017, 8.034294, 6.287809], [3.622156, 6.168878, 5.06093], [3.61667, 2.640499, 5.146652], [4.874617, 6.655581, 14.482202], [-0.067799, 10.145651, 14.270129], [-1.311727, 8.497131, 15.626706], [4.873702, 4.400893, 15.425753], [-0.067207, 10.313158, 16.7281], [-1.304182, 6.21896, 16.563741], [4.875452, 4.547284, 17.876097], [4.873788, 8.03846, 17.68638], [-0.087196, 2.960134, 0.682477], [-0.087704, 6.44926, 0.491773], [6.090695, 4.779044, 1.80409], [4.855832, 0.687552, 1.637514], [-0.086362, 6.597447, 2.940933], [6.091372, 2.500653, 2.745172], [4.855904, 0.805219, 4.114291], [-0.087446, 4.345649, 3.879715], [1.174336, 8.347654, 13.211325], [6.085092, 4.841116, 13.301494], [4.870475, 2.971833, 12.067047], [4.868731, 6.558212, 12.055264], [6.106583, 4.809883, 10.850419], [-1.315216, 8.331252, 10.869862], [-0.079303, 6.6153, 9.632182], [6.10002, 2.595354, 9.890784], [-1.313748, 8.40894, 8.453363], [4.86663, 4.387792, 8.718731], [6.101264, 2.670748, 7.475069], [6.098551, 6.189313, 7.510082], [-0.082328, 4.449911, 6.296887], [-0.082139, 8.034134, 6.288149], [6.093016, 6.168992, 5.060993], [6.088175, 2.640658, 5.146677]]}, "relaxed_by_dft_angstrom": {"symbols": ["Co", "Co", "Co", "Co", "Co", "Co", "Co", "Co", "Co", "Co", "Co", "Co", "Co", "Co", "Co", "Co", "Co", "Re", "Co", "Co", "Co", "Co", "Co", "Co", "Co", "Co", "Co", "Co", "Co", "Co", "Co", "Co", "Co", "Co", "Co", "Co", "Co", "Co", "Co", "Co", "Co", "Co", "Co", "Co", "Co", "Co", "Co", "Co", "Co", "Co", "Co", "Co", "Co", "Co", "Co", "Co", "Co", "Co", "Co", "Co", "Co", "Co", "Co", "Co", "Co", "Co", "Co", "Co", "Co", "Co", "Co", "Co", "Co", "Co", "Co", "Co", "Co", "Co", "Co", "Co", "Co", "Co", "Co", "Co", "Co", "Co", "Co", "Co", "Co", "Co", "Co", "Co", "Co", "Co", "Co", "Co"], "cell": [[7.4136, 0.0, 0.0], [-1.2356, 7.573413, 0.0], [-1.215007, 3.408036, 18.323157]], "positions": [[-0.088907, 6.682133, 14.499254], [2.393581, 10.20106, 14.242305], [1.176258, 8.49174, 15.636468], [-0.083272, 4.391093, 15.459989], [2.409179, 10.304164, 16.738129], [1.168134, 6.214957, 16.555887], [-0.066401, 4.549196, 17.893226], [-0.067773, 8.039231, 17.685246], [2.38385, 2.966282, 0.680288], [2.383781, 6.452648, 0.495569], [1.148936, 4.780859, 1.806328], [-0.088445, 0.690525, 1.645046], [2.385549, 6.60196, 2.938059], [1.149445, 2.505704, 2.745264], [-0.086136, 0.81048, 4.114115], [2.383127, 4.352873, 3.877686], [3.643533, 8.362797, 13.211298], [1.168205, 4.80038, 13.304606], [-0.081683, 2.918051, 12.039415], [-0.091741, 6.570276, 12.03342], [1.160529, 4.814061, 10.791017], [1.156573, 8.308825, 10.859508], [2.39654, 6.610568, 9.623603], [1.158636, 2.589003, 9.892995], [1.160228, 8.410484, 8.449117], [-0.081406, 4.381587, 8.700907], [1.162526, 2.674668, 7.473058], [1.157139, 6.193077, 7.502825], [2.389572, 4.45542, 6.291752], [2.388672, 8.040779, 6.286814], [1.150145, 6.178723, 5.0618], [1.144714, 2.648706, 5.1418], [2.427812, 6.67786, 14.49827], [4.882044, 10.203986, 14.245192], [3.642978, 8.510043, 15.614294], [2.419956, 4.391925, 15.46168], [4.871715, 10.310981, 16.741288], [3.641052, 6.224383, 16.573369], [2.405725, 4.549223, 17.892708], [2.406545, 8.038225, 17.690849], [4.856809, 2.960677, 0.689146], [4.854566, 6.454587, 0.499402], [3.620087, 4.782195, 1.803482], [2.384024, 0.690324, 1.642996], [4.855966, 6.600467, 2.940983], [3.61967, 2.506096, 2.745337], [2.385328, 0.810035, 4.114143], [4.854278, 4.351372, 3.880044], [-1.306739, 8.347732, 13.209179], [3.672912, 4.835044, 13.301744], [2.408322, 2.910704, 12.041182], [2.421332, 6.575313, 12.034036], [3.624112, 4.791444, 10.860311], [3.629354, 8.334723, 10.865906], [4.861832, 6.60615, 9.634276], [3.632828, 2.5833, 9.879627], [3.632196, 8.405227, 8.447656], [2.401069, 4.381651, 8.700736], [3.636091, 2.675026, 7.472446], [3.628763, 6.195606, 7.500373], [4.860566, 4.455613, 6.297652], [4.860637, 8.042661, 6.282736], [3.621589, 6.177251, 5.061112], [3.616349, 2.64908, 5.142494], [4.874672, 6.659291, 14.493234], [-0.068034, 10.127282, 14.285518], [-1.315902, 8.494303, 15.633548], [4.873146, 4.402966, 15.436066], [-0.06749, 10.313728, 16.731238], [-1.304041, 6.217938, 16.575648], [4.87524, 4.549167, 17.879899], [4.873054, 8.041195, 17.689497], [-0.08795, 2.963002, 0.686895], [-0.088198, 6.452822, 0.4967], [6.091006, 4.783432, 1.804739], [4.856219, 0.689715, 1.644624], [-0.08583, 6.602597, 2.939383], [6.091231, 2.505504, 2.749323], [4.854642, 0.811297, 4.114193], [-0.087331, 4.354055, 3.877371], [1.173649, 8.330906, 13.219036], [6.074262, 4.837696, 13.301014], [4.870257, 2.953974, 12.060177], [4.867638, 6.559833, 12.053183], [6.108616, 4.794033, 10.858192], [-1.318819, 8.314753, 10.854946], [-0.078208, 6.610117, 9.621752], [6.097023, 2.588331, 9.87946], [-1.313265, 8.409936, 8.449829], [4.867419, 4.390076, 8.717968], [6.10393, 2.673287, 7.473628], [6.099211, 6.195819, 7.501122], [-0.082152, 4.454897, 6.291105], [-0.081827, 8.040588, 6.28452], [6.092121, 6.177502, 5.061547], [6.087602, 2.649734, 5.143465]]}}, {"cell": "(10-13) twin boundary with one Re", "site": "in place of one Co, 0.0 Å from site 8, with like sites only 2.47 Å apart, 12 neighbours at 2.48–2.56 Å and the next at 3.45", "energy_from_the_grain_eV": 0.035, "dft_version": "0.2.0", "k_mesh": [5, 4, 2], "energy_eV": -498372.2535402866, "stress_GPa": [[0.3778, -0.0222, 0.0117], [-0.0222, -1.0911, 0.5525], [0.0117, 0.5525, -2.2553]], "total_site_moment_bohr_magnetons": 179.43, "start_made_by": "relaxation in the learned potential PET-OMat", "start_angstrom": {"symbols": ["Co", "Co", "Co", "Co", "Co", "Co", "Co", "Co", "Co", "Co", "Co", "Co", "Co", "Co", "Co", "Re", "Co", "Co", "Co", "Co", "Co", "Co", "Co", "Co", "Co", "Co", "Co", "Co", "Co", "Co", "Co", "Co", "Co", "Co", "Co", "Co", "Co", "Co", "Co", "Co", "Co", "Co", "Co", "Co", "Co", "Co", "Co", "Co", "Co", "Co", "Co", "Co", "Co", "Co", "Co", "Co", "Co", "Co", "Co", "Co", "Co", "Co", "Co", "Co", "Co", "Co", "Co", "Co", "Co", "Co", "Co", "Co", "Co", "Co", "Co", "Co", "Co", "Co", "Co", "Co", "Co", "Co", "Co", "Co", "Co", "Co", "Co", "Co", "Co", "Co", "Co", "Co", "Co", "Co", "Co", "Co"], "cell": [[7.4136, 0.0, 0.0], [-1.2356, 7.573413, 0.0], [-1.215007, 3.408036, 18.323157]], "positions": [[-0.065267, 6.654492, 14.477903], [2.404437, 10.194112, 14.243662], [1.168484, 8.499677, 15.610172], [-0.067631, 4.401803, 15.416764], [2.404032, 10.311674, 16.720727], [1.169218, 6.218426, 16.556208], [-0.067057, 4.550291, 17.866333], [-0.065922, 8.038057, 17.66655], [2.384253, 2.962794, 0.682068], [2.383573, 6.446388, 0.486023], [1.131845, 4.782972, 1.770775], [-0.090674, 0.678678, 1.629052], [2.385167, 6.631819, 2.93034], [1.134613, 2.476249, 2.733063], [-0.088342, 0.799104, 4.112911], [2.383362, 4.340118, 3.881168], [3.643273, 8.35845, 13.211029], [1.166482, 4.831052, 13.299044], [-0.073586, 2.96512, 12.070138], [-0.073135, 6.549971, 12.059576], [1.157978, 4.811816, 10.851742], [1.153262, 8.329564, 10.884987], [2.392466, 6.619522, 9.649262], [1.157242, 2.59127, 9.909821], [1.157702, 8.408402, 8.468469], [-0.07714, 4.382171, 8.719263], [1.164411, 2.671697, 7.494941], [1.154402, 6.190562, 7.524774], [2.388181, 4.450828, 6.342776], [2.386399, 8.029714, 6.298767], [1.138404, 6.19168, 5.07722], [1.114844, 2.619777, 5.177255], [2.405511, 6.65439, 14.478978], [4.875372, 10.194379, 14.242318], [3.640612, 8.499298, 15.611596], [2.403748, 4.401443, 15.417616], [4.876187, 10.311078, 16.719138], [3.64075, 6.219332, 16.554149], [2.405353, 4.548765, 17.867253], [2.402762, 8.037544, 17.665574], [4.857418, 2.95945, 0.671694], [4.857523, 6.452856, 0.477081], [3.637239, 4.782628, 1.770699], [2.379533, 0.689887, 1.622898], [4.852892, 6.588583, 2.939546], [3.633884, 2.475766, 2.730575], [2.383402, 0.820584, 4.116421], [4.877269, 4.3433, 3.876806], [-1.298787, 8.358598, 13.209559], [3.637983, 4.830881, 13.298713], [2.398409, 2.967012, 12.072181], [2.399036, 6.549465, 12.061422], [3.633392, 4.811973, 10.85157], [3.62748, 8.329675, 10.88332], [4.863527, 6.615032, 9.643106], [3.630145, 2.590988, 9.91032], [3.628896, 8.410886, 8.465142], [2.395221, 4.386432, 8.739652], [3.625141, 2.670329, 7.493625], [3.629252, 6.191572, 7.523292], [4.857133, 4.451875, 6.296564], [4.860989, 8.041521, 6.29763], [3.634461, 6.188678, 5.078629], [3.648657, 2.619756, 5.175778], [4.876976, 6.654747, 14.477138], [-0.067449, 10.194402, 14.243232], [-1.302668, 8.499708, 15.610556], [4.875265, 4.40183, 15.415444], [-0.066278, 10.31152, 16.721095], [-1.302112, 6.220417, 16.553524], [4.877811, 4.548363, 17.861991], [4.876524, 8.039081, 17.67215], [-0.087995, 2.957408, 0.672446], [-0.09008, 6.455189, 0.478568], [6.091915, 4.780593, 1.792332], [4.864174, 0.685101, 1.61907], [-0.081773, 6.595312, 2.940301], [6.092051, 2.499711, 2.737217], [4.860824, 0.805681, 4.112043], [-0.109693, 4.346239, 3.876588], [1.172369, 8.358521, 13.211327], [6.109323, 4.830958, 13.296661], [4.87046, 2.965557, 12.069969], [4.870617, 6.549794, 12.05916], [6.102298, 4.810293, 10.846855], [-1.317556, 8.328976, 10.881114], [-0.079945, 6.614847, 9.644208], [6.100918, 2.590584, 9.898796], [-1.314595, 8.407133, 8.462957], [4.866153, 4.381309, 8.719177], [6.102021, 2.669958, 7.472953], [6.097522, 6.187272, 7.514962], [-0.079417, 4.453603, 6.296609], [-0.082483, 8.032405, 6.302478], [6.092924, 6.171835, 5.063262], [6.090975, 2.640414, 5.140469]]}, "relaxed_by_dft_angstrom": {"symbols": ["Co", "Co", "Co", "Co", "Co", "Co", "Co", "Co", "Co", "Co", "Co", "Co", "Co", "Co", "Co", "Re", "Co", "Co", "Co", "Co", "Co", "Co", "Co", "Co", "Co", "Co", "Co", "Co", "Co", "Co", "Co", "Co", "Co", "Co", "Co", "Co", "Co", "Co", "Co", "Co", "Co", "Co", "Co", "Co", "Co", "Co", "Co", "Co", "Co", "Co", "Co", "Co", "Co", "Co", "Co", "Co", "Co", "Co", "Co", "Co", "Co", "Co", "Co", "Co", "Co", "Co", "Co", "Co", "Co", "Co", "Co", "Co", "Co", "Co", "Co", "Co", "Co", "Co", "Co", "Co", "Co", "Co", "Co", "Co", "Co", "Co", "Co", "Co", "Co", "Co", "Co", "Co", "Co", "Co", "Co", "Co"], "cell": [[7.4136, 0.0, 0.0], [-1.2356, 7.573413, 0.0], [-1.215007, 3.408036, 18.323157]], "positions": [[-0.064964, 6.647016, 14.478577], [2.404317, 10.187584, 14.243552], [1.168372, 8.494328, 15.608705], [-0.06781, 4.397147, 15.418737], [2.404305, 10.306993, 16.717251], [1.168837, 6.211084, 16.559428], [-0.0676, 4.54632, 17.860746], [-0.067379, 8.034359, 17.65847], [2.384527, 2.96193, 0.688091], [2.383814, 6.44318, 0.484955], [1.128053, 4.786528, 1.759904], [-0.091882, 0.669516, 1.634131], [2.384767, 6.64412, 2.91784], [1.123338, 2.470371, 2.73142], [-0.090136, 0.800292, 4.108375], [2.382595, 4.356577, 3.875801], [3.643418, 8.350878, 13.213209], [1.166603, 4.82206, 13.297267], [-0.072788, 2.959782, 12.070188], [-0.073709, 6.545695, 12.060631], [1.156529, 4.805659, 10.856711], [1.151764, 8.327039, 10.885107], [2.392911, 6.620117, 9.653148], [1.155055, 2.59266, 9.911481], [1.157613, 8.413322, 8.472871], [-0.07799, 4.387794, 8.720965], [1.168195, 2.680241, 7.501935], [1.158493, 6.202805, 7.524607], [2.389457, 4.458307, 6.360787], [2.389051, 8.042904, 6.315174], [1.133331, 6.222447, 5.092305], [1.114327, 2.619584, 5.181701], [2.404696, 6.646173, 14.481533], [4.875913, 10.189617, 14.239776], [3.640462, 8.493914, 15.606781], [2.403215, 4.398103, 15.414413], [4.876107, 10.306201, 16.710317], [3.64086, 6.214477, 16.551509], [2.404744, 4.546064, 17.863688], [2.403746, 8.034685, 17.658139], [4.856042, 2.956727, 0.665322], [4.859605, 6.447895, 0.466471], [3.639098, 4.787577, 1.761611], [2.376683, 0.690454, 1.615191], [4.84941, 6.586498, 2.937568], [3.64383, 2.468604, 2.728664], [2.383638, 0.834907, 4.109636], [4.888938, 4.342149, 3.871403], [-1.297027, 8.351751, 13.209465], [3.638723, 4.821162, 13.297186], [2.398452, 2.960172, 12.073233], [2.398883, 6.543532, 12.0648], [3.633585, 4.806668, 10.857226], [3.626906, 8.32735, 10.884186], [4.862522, 6.615356, 9.645441], [3.629391, 2.593014, 9.913008], [3.63237, 8.418164, 8.468383], [2.394955, 4.395415, 8.751966], [3.626649, 2.681411, 7.503596], [3.625533, 6.203561, 7.523489], [4.854622, 4.461844, 6.294916], [4.867173, 8.048881, 6.301544], [3.639788, 6.216127, 5.09635], [3.648437, 2.623193, 5.183205], [4.876866, 6.647559, 14.474619], [-0.067827, 10.18791, 14.244918], [-1.303533, 8.494688, 15.605812], [4.874567, 4.395976, 15.416329], [-0.066563, 10.306714, 16.71822], [-1.303825, 6.216952, 16.548912], [4.878252, 4.543192, 17.861122], [4.876537, 8.035314, 17.669562], [-0.087936, 2.951041, 0.667185], [-0.093033, 6.454898, 0.47068], [6.092583, 4.777873, 1.783988], [4.867701, 0.686152, 1.611674], [-0.076618, 6.590334, 2.940085], [6.091835, 2.49415, 2.732875], [4.861263, 0.810453, 4.109329], [-0.121827, 4.345124, 3.871261], [1.172427, 8.351574, 13.213582], [6.109879, 4.823412, 13.295094], [4.870974, 2.959512, 12.070546], [4.870723, 6.544672, 12.059626], [6.101979, 4.802752, 10.853883], [-1.320277, 8.324619, 10.878137], [-0.079213, 6.612147, 9.647992], [6.099932, 2.592695, 9.898125], [-1.313029, 8.408909, 8.462978], [4.86715, 4.389985, 8.722072], [6.103486, 2.680528, 7.478868], [6.098944, 6.193316, 7.517725], [-0.074263, 4.462219, 6.293378], [-0.088692, 8.038626, 6.30996], [6.093125, 6.183905, 5.068319], [6.089792, 2.643487, 5.139337]]}}, {"cell": "clean Σ7(0001) twist boundary", "dft_version": "0.2.0", "k_mesh": [5, 5, 2], "energy_eV": -431046.17620130535, "stress_GPa": [[-1.3442, -0.006, 0.0108], [-0.006, -1.329, -0.0313], [0.0108, -0.0313, -3.2466]], "total_site_moment_bohr_magnetons": 160.09, "start_made_by": "relaxation in the learned potential PET-OMat", "start_angstrom": {"symbols": ["Co", "Co", "Co", "Co", "Co", "Co", "Co", "Co", "Co", "Co", "Co", "Co", "Co", "Co", "Co", "Co", "Co", "Co", "Co", "Co", "Co", "Co", "Co", "Co", "Co", "Co", "Co", "Co", "Co", "Co", "Co", "Co", "Co", "Co", "Co", "Co", "Co", "Co", "Co", "Co", "Co", "Co", "Co", "Co", "Co", "Co", "Co", "Co", "Co", "Co", "Co", "Co", "Co", "Co", "Co", "Co", "Co", "Co", "Co", "Co", "Co", "Co", "Co", "Co", "Co", "Co", "Co", "Co", "Co", "Co", "Co", "Co", "Co", "Co", "Co", "Co", "Co", "Co", "Co", "Co", "Co", "Co", "Co", "Co"], "cell": [[6.178, 2.140122, 0.0], [1.2356, 6.420366, 0.0], [1.2356, -3.56687, 24.167073]], "positions": [[3.109958, 3.232717, 21.205928], [8.099019, 4.728176, 19.216501], [3.102737, -1.06841, 21.168282], [1.842533, -1.735277, 19.167559], [4.30839, 1.082923, 21.205928], [3.066512, 0.329176, 19.167559], [5.570951, 3.195693, 21.205928], [4.329766, 2.503778, 19.193029], [5.565366, -1.063092, 21.180393], [5.607125, 4.547676, 19.216501], [6.792076, 1.072266, 21.168282], [5.461155, 0.375604, 19.216501], [8.036886, 3.227232, 21.168282], [6.844653, 2.497068, 19.167559], [0.62075, 0.366037, 1.018913], [8.038783, 4.641519, 23.182431], [1.853599, 2.504658, 1.017459], [1.856845, -1.771724, 23.183884], [3.093213, 4.64079, 1.018913], [3.09092, 0.359794, 23.183884], [4.332936, 6.784751, 1.018913], [4.329766, 2.503778, 23.198662], [4.329766, 2.503778, 1.002681], [4.326596, -1.777195, 23.182431], [5.568612, 4.647761, 1.017459], [5.56632, 0.366766, 23.182431], [6.802687, 6.77928, 1.017459], [6.805933, 2.502897, 23.183884], [0.560513, 0.27938, 4.984842], [5.549575, 1.774838, 2.995415], [1.814879, 2.510487, 5.033784], [0.622646, 1.780323, 3.033061], [3.198378, 4.631952, 4.984842], [1.867456, 3.935289, 3.033061], [3.052408, 0.459879, 4.984842], [3.094166, 6.070648, 3.02095], [4.329766, 2.503778, 5.008314], [3.088582, 1.811862, 2.995415], [5.593021, 4.678379, 5.033784], [4.351142, 3.924633, 2.995415], [6.816999, 6.742833, 5.033784], [5.556796, 6.075965, 3.033061], [1.35106, -1.677017, 15.078952], [6.196111, 0.234161, 17.068379], [4.862754, 3.838095, 15.116598], [3.460077, 3.582513, 17.117321], [7.140845, 2.893567, 15.078952], [5.698824, 2.717583, 17.117321], [3.261794, -0.125582, 15.078952], [1.858566, -0.349718, 17.091851], [6.800966, 5.357274, 15.104486], [4.126539, -1.165478, 17.068379], [2.90772, 2.2982, 15.116598], [7.609048, 4.162406, 17.068379], [5.218825, 1.375039, 15.116598], [3.830398, 1.211237, 17.117321], [2.564355, 4.742569, 11.098894], [6.095178, 0.264987, 13.102449], [4.855951, 3.824851, 11.100347], [3.448776, 3.620003, 13.100996], [7.151322, 2.913273, 11.098894], [5.736941, 2.708625, 13.100996], [3.273622, -0.144509, 11.098894], [1.858566, -0.349718, 13.086218], [6.800966, 5.357274, 11.115126], [5.38591, 5.152064, 13.102449], [2.922591, 2.298931, 11.100347], [1.508211, 2.094282, 13.102449], [5.210756, 1.387552, 11.100347], [3.803581, 1.182705, 13.100996], [2.463421, 4.773394, 7.132964], [7.308473, 6.684573, 9.122391], [4.829134, 3.796319, 7.084023], [3.440708, 3.632517, 9.084745], [1.050484, 0.84515, 7.132964], [5.751812, 2.709356, 9.084745], [4.532993, 6.173033, 7.132964], [1.858566, -0.349718, 9.096857], [6.800966, 5.357274, 7.109492], [5.397738, 5.133138, 9.122391], [2.960709, 2.289972, 7.084023], [1.518688, 2.113989, 9.122391], [5.199456, 1.425042, 7.084023], [3.796779, 1.169461, 9.084745]]}, "relaxed_by_dft_angstrom": {"symbols": ["Co", "Co", "Co", "Co", "Co", "Co", "Co", "Co", "Co", "Co", "Co", "Co", "Co", "Co", "Co", "Co", "Co", "Co", "Co", "Co", "Co", "Co", "Co", "Co", "Co", "Co", "Co", "Co", "Co", "Co", "Co", "Co", "Co", "Co", "Co", "Co", "Co", "Co", "Co", "Co", "Co", "Co", "Co", "Co", "Co", "Co", "Co", "Co", "Co", "Co", "Co", "Co", "Co", "Co", "Co", "Co", "Co", "Co", "Co", "Co", "Co", "Co", "Co", "Co", "Co", "Co", "Co", "Co", "Co", "Co", "Co", "Co", "Co", "Co", "Co", "Co", "Co", "Co", "Co", "Co", "Co", "Co", "Co", "Co"], "cell": [[6.178, 2.140122, 0.0], [1.2356, 6.420366, 0.0], [1.2356, -3.56687, 24.167073]], "positions": [[3.113488, 3.237392, 21.178122], [8.104955, 4.732617, 19.207993], [3.109112, -1.064983, 21.14821], [1.845696, -1.74068, 19.164713], [4.302576, 1.083643, 21.178122], [3.06961, 0.334617, 19.164713], [5.573234, 3.190298, 21.178122], [4.329766, 2.503778, 19.206269], [5.565366, -1.063092, 21.175832], [5.608003, 4.540315, 19.207993], [6.791856, 1.065032, 21.14821], [5.454341, 0.378523, 19.207993], [8.030731, 3.231041, 21.14821], [6.838393, 2.497031, 19.164713], [0.619379, 0.366729, 1.002921], [8.040153, 4.640826, 23.198422], [1.853692, 2.502887, 0.995248], [1.855358, -1.77269, 23.206095], [3.093298, 4.639257, 1.002921], [3.0925, 0.358989, 23.206095], [4.334221, 6.785591, 1.002921], [4.329766, 2.503778, 23.218346], [4.329766, 2.503778, 0.982997], [4.325311, -1.778036, 23.198422], [5.567032, 4.648567, 0.995248], [5.566234, 0.368299, 23.198422], [6.804175, 6.780246, 0.995248], [6.805841, 2.504668, 23.206095], [0.554578, 0.274939, 4.99335], [5.546044, 1.770163, 3.023222], [1.821139, 2.510525, 5.03663], [0.628802, 1.776515, 3.053133], [3.205192, 4.629032, 4.99335], [1.867677, 3.942524, 3.053133], [3.051529, 0.467241, 4.99335], [3.094166, 6.070648, 3.025511], [4.329766, 2.503778, 4.995074], [3.086298, 1.817257, 3.023222], [5.589923, 4.672939, 5.03663], [4.356956, 3.923913, 3.023222], [6.813837, 6.748235, 5.03663], [5.55042, 6.072539, 3.053133], [1.356725, -1.678507, 15.106758], [6.203522, 0.234343, 17.076887], [4.869883, 3.839346, 15.13667], [3.459219, 3.588715, 17.120167], [7.136722, 2.889405, 15.106758], [5.704623, 2.715225, 17.120167], [3.260251, -0.119931, 15.106758], [1.858566, -0.349718, 17.078611], [6.800966, 5.357274, 15.109048], [4.122676, -1.15915, 17.076887], [2.903072, 2.303748, 15.13667], [7.6055, 4.155896, 17.076887], [5.216344, 1.368239, 15.13667], [3.825457, 1.207394, 17.120167], [2.563706, 4.741177, 11.114885], [6.095826, 0.266379, 13.086458], [4.854928, 3.8263, 11.122559], [3.44701, 3.619842, 13.078785], [7.15044, 2.914531, 11.114885], [5.737685, 2.710235, 13.078785], [3.275152, -0.144374, 11.114885], [1.858566, -0.349718, 13.066533], [6.800966, 5.357274, 11.13481], [5.384381, 5.15193, 13.086458], [2.921848, 2.29732, 11.122559], [1.509092, 2.093025, 13.086458], [5.212523, 1.387713, 11.122559], [3.804604, 1.181256, 13.078785], [2.45601, 4.773212, 7.124457], [7.302807, 6.686062, 9.094585], [4.834076, 3.800162, 7.081176], [3.443188, 3.639317, 9.064674], [1.054032, 0.851659, 7.124457], [5.756461, 2.703808, 9.064674], [4.536856, 6.166706, 7.124457], [1.858566, -0.349718, 9.092295], [6.800966, 5.357274, 7.122733], [5.399281, 5.127486, 9.094585], [2.95491, 2.292331, 7.081176], [1.52281, 2.118151, 9.094585], [5.200313, 1.418841, 7.081176], [3.78965, 1.168209, 9.064674]]}}, {"cell": "Σ7(0001) twist boundary with one Re", "site": "in place of one Co, 0.0 Å from site 6, with like sites only 2.42 Å apart, 12 neighbours at 2.48–2.54 Å and the next at 3.46", "energy_from_the_grain_eV": 0.032, "dft_version": "0.2.0", "k_mesh": [5, 5, 2], "energy_eV": -436794.3311982514, "stress_GPa": [[-2.4829, -0.0126, 0.0176], [-0.0126, -2.5172, -0.0784], [0.0176, -0.0784, -4.073]], "total_site_moment_bohr_magnetons": 156.88, "start_made_by": "relaxation in the learned potential PET-OMat", "start_angstrom": {"symbols": ["Co", "Co", "Co", "Co", "Co", "Co", "Co", "Co", "Co", "Co", "Co", "Co", "Co", "Co", "Co", "Co", "Co", "Co", "Co", "Co", "Co", "Co", "Co", "Co", "Co", "Co", "Co", "Co", "Co", "Co", "Co", "Co", "Co", "Co", "Co", "Co", "Co", "Co", "Co", "Co", "Co", "Co", "Co", "Co", "Co", "Co", "Co", "Co", "Co", "Co", "Co", "Co", "Co", "Co", "Co", "Co", "Co", "Co", "Co", "Co", "Co", "Co", "Co", "Co", "Co", "Re", "Co", "Co", "Co", "Co", "Co", "Co", "Co", "Co", "Co", "Co", "Co", "Co", "Co", "Co", "Co", "Co", "Co", "Co"], "cell": [[6.178, 2.140122, 0.0], [1.2356, 6.420366, 0.0], [1.2356, -3.56687, 24.167073]], "positions": [[3.109035, 3.242418, 21.190285], [8.095863, 4.74011, 19.225674], [3.103943, -1.058775, 21.15974], [1.839499, -1.737585, 19.182048], [4.297609, 1.088934, 21.189784], [3.063188, 0.340639, 19.176185], [5.568774, 3.196231, 21.190063], [4.324984, 2.506654, 19.220887], [5.558778, -1.057648, 21.187532], [5.597739, 4.54459, 19.219803], [6.786071, 1.070199, 21.161141], [5.448212, 0.382818, 19.220412], [8.026616, 3.236901, 21.161516], [6.835504, 2.501702, 19.183029], [0.615176, 0.372216, 1.00868], [8.034828, 4.646221, 23.207531], [1.849919, 2.508105, 1.001392], [1.850459, -1.767612, 23.215186], [3.089519, 4.644845, 1.008818], [3.087658, 0.36412, 23.215347], [4.330113, 6.79125, 1.008605], [4.324778, 2.508698, 23.227105], [4.325712, 2.509127, 0.98862], [4.319939, -1.77303, 23.207181], [5.563276, 4.65413, 1.000962], [5.561, 0.37337, 23.207608], [6.800149, 6.785277, 1.001152], [6.800859, 2.50986, 23.215167], [0.549372, 0.280491, 4.992348], [5.541898, 1.774109, 3.025242], [1.819721, 2.515405, 5.037592], [0.6251, 1.781847, 3.056604], [3.203713, 4.633613, 4.990232], [1.86396, 3.947074, 3.05526], [3.04547, 0.471462, 4.996266], [3.090012, 6.076142, 3.028076], [4.32783, 2.507793, 4.994586], [3.082643, 1.82198, 3.026745], [5.587516, 4.678661, 5.036892], [4.353474, 3.928099, 3.02539], [6.810686, 6.751372, 5.035259], [5.545511, 6.077489, 3.05608], [1.370433, -1.676961, 15.116762], [6.213481, 0.232271, 17.097463], [4.866907, 3.817634, 15.168883], [3.463999, 3.583413, 17.144702], [7.137391, 2.89027, 15.117406], [5.713721, 2.705785, 17.138101], [3.255946, -0.103761, 15.139952], [1.864941, -0.358359, 17.096973], [6.829928, 5.353422, 15.141098], [4.136814, -1.169378, 17.082444], [2.912833, 2.302727, 15.153549], [7.622535, 4.141113, 17.099539], [5.226648, 1.357493, 15.145156], [3.840838, 1.201366, 17.136922], [2.579802, 4.743494, 11.115936], [6.12739, 0.272558, 13.091359], [4.854746, 3.803591, 11.099474], [3.428587, 3.606101, 13.083479], [7.152985, 2.91483, 11.116622], [5.743522, 2.681406, 13.084586], [3.272836, -0.128465, 11.093129], [1.846123, -0.33741, 13.072913], [6.833948, 5.355504, 11.111456], [5.392329, 5.148746, 13.088135], [2.930959, 2.294754, 11.116951], [1.539113, 2.072394, 13.092569], [5.222694, 1.376221, 11.125136], [3.815363, 1.206862, 13.085167], [2.465156, 4.769658, 7.120705], [7.312092, 6.688202, 9.087494], [4.844365, 3.797427, 7.079575], [3.44734, 3.638228, 9.055884], [1.064758, 0.847279, 7.11939], [5.768583, 2.700793, 9.058983], [4.548225, 6.164687, 7.121933], [1.865099, -0.352626, 9.085305], [6.808959, 5.355552, 7.121321], [5.408016, 5.126292, 9.097823], [2.962378, 2.290181, 7.076969], [1.533388, 2.111153, 9.084945], [5.209893, 1.419108, 7.077926], [3.801857, 1.170144, 9.056163]]}, "relaxed_by_dft_angstrom": {"symbols": ["Co", "Co", "Co", "Co", "Co", "Co", "Co", "Co", "Co", "Co", "Co", "Co", "Co", "Co", "Co", "Co", "Co", "Co", "Co", "Co", "Co", "Co", "Co", "Co", "Co", "Co", "Co", "Co", "Co", "Co", "Co", "Co", "Co", "Co", "Co", "Co", "Co", "Co", "Co", "Co", "Co", "Co", "Co", "Co", "Co", "Co", "Co", "Co", "Co", "Co", "Co", "Co", "Co", "Co", "Co", "Co", "Co", "Co", "Co", "Co", "Co", "Co", "Co", "Co", "Co", "Re", "Co", "Co", "Co", "Co", "Co", "Co", "Co", "Co", "Co", "Co", "Co", "Co", "Co", "Co", "Co", "Co", "Co", "Co"], "cell": [[6.178, 2.140122, 0.0], [1.2356, 6.420366, 0.0], [1.2356, -3.56687, 24.167073]], "positions": [[3.109073, 3.24322, 21.197388], [8.094077, 4.749421, 19.232136], [3.103065, -1.056899, 21.166105], [1.843265, -1.732607, 19.18524], [4.297211, 1.09039, 21.193574], [3.063641, 0.34391, 19.176637], [5.5695, 3.198688, 21.199232], [4.327621, 2.51171, 19.227047], [5.558098, -1.055303, 21.193541], [5.601352, 4.547968, 19.227319], [6.78639, 1.073024, 21.165319], [5.449591, 0.38908, 19.223841], [8.028575, 3.239748, 21.166545], [6.837608, 2.506958, 19.189341], [0.615163, 0.371311, 1.01029], [8.034841, 4.646929, 23.206822], [1.850027, 2.507897, 1.003791], [1.850919, -1.7669, 23.213483], [3.089509, 4.643813, 1.010593], [3.087296, 0.364917, 23.213745], [4.33062, 6.789967, 1.010088], [4.325109, 2.50872, 23.225371], [4.324379, 2.508326, 0.991824], [4.31999, -1.773278, 23.206381], [5.563407, 4.653527, 1.004629], [5.562215, 0.374314, 23.207059], [6.799725, 6.784629, 1.00361], [6.802024, 2.509613, 23.213098], [0.549846, 0.274097, 4.986748], [5.541963, 1.773473, 3.01948], [1.818819, 2.513064, 5.033882], [0.624947, 1.780273, 3.051513], [3.205293, 4.631461, 4.9873], [1.86391, 3.944492, 3.04966], [3.046581, 0.469598, 4.995122], [3.091004, 6.074277, 3.02446], [4.327491, 2.506226, 4.992685], [3.082549, 1.819104, 3.023582], [5.588639, 4.675921, 5.032888], [4.353535, 3.926194, 3.020017], [6.811848, 6.749373, 5.032108], [5.546628, 6.076777, 3.052762], [1.376407, -1.678768, 15.113639], [6.219779, 0.224468, 17.103534], [4.870556, 3.817319, 15.186552], [3.458923, 3.575689, 17.153993], [7.136014, 2.895711, 15.112378], [5.711843, 2.699067, 17.148704], [3.256931, -0.109856, 15.149199], [1.860911, -0.358962, 17.103538], [6.826444, 5.354561, 15.158199], [4.134031, -1.168276, 17.097829], [2.914153, 2.300352, 15.153931], [7.625368, 4.132735, 17.111395], [5.223856, 1.351773, 15.140391], [3.841724, 1.204004, 17.144961], [2.588029, 4.745091, 11.115098], [6.142072, 0.269797, 13.097948], [4.855889, 3.793721, 11.074062], [3.424349, 3.598296, 13.089784], [7.147939, 2.919813, 11.115662], [5.734682, 2.666619, 13.094013], [3.267519, -0.127452, 11.068796], [1.837774, -0.326025, 13.079632], [6.839795, 5.359182, 11.084316], [5.395176, 5.147273, 13.092501], [2.930817, 2.293526, 11.111568], [1.54807, 2.069794, 13.099072], [5.220629, 1.368408, 11.124356], [3.811807, 1.213453, 13.090822], [2.460482, 4.775452, 7.111606], [7.311758, 6.6911, 9.082963], [4.841637, 3.799671, 7.076046], [3.44184, 3.639714, 9.047252], [1.063006, 0.854234, 7.107878], [5.769504, 2.701556, 9.051118], [4.545697, 6.16538, 7.120304], [1.86059, -0.351154, 9.076612], [6.80594, 5.359028, 7.117466], [5.406099, 5.128674, 9.103699], [2.961945, 2.292992, 7.067444], [1.534901, 2.110242, 9.076683], [5.207135, 1.421403, 7.069011], [3.803663, 1.175968, 9.048091]]}}, {"cell": "Σ7(0001) twist boundary with one Re", "site": "in place of one Co, 0.0 Å from site 5, with like sites only 2.46 Å apart, 12 neighbours at 2.49–2.55 Å and the next at 3.42", "energy_from_the_grain_eV": 0.052, "dft_version": "0.2.0", "k_mesh": [5, 5, 2], "energy_eV": -436794.30759924947, "stress_GPa": [[-2.4157, 0.0351, 0.0236], [0.0351, -2.535, -0.1219], [0.0236, -0.1219, -4.2889]], "total_site_moment_bohr_magnetons": 157.15, "start_made_by": "relaxation in the learned potential PET-OMat", "start_angstrom": {"symbols": ["Re", "Co", "Co", "Co", "Co", "Co", "Co", "Co", "Co", "Co", "Co", "Co", "Co", "Co", "Co", "Co", "Co", "Co", "Co", "Co", "Co", "Co", "Co", "Co", "Co", "Co", "Co", "Co", "Co", "Co", "Co", "Co", "Co", "Co", "Co", "Co", "Co", "Co", "Co", "Co", "Co", "Co", "Co", "Co", "Co", "Co", "Co", "Co", "Co", "Co", "Co", "Co", "Co", "Co", "Co", "Co", "Co", "Co", "Co", "Co", "Co", "Co", "Co", "Co", "Co", "Co", "Co", "Co", "Co", "Co", "Co", "Co", "Co", "Co", "Co", "Co", "Co", "Co", "Co", "Co", "Co", "Co", "Co", "Co"], "cell": [[6.178, 2.140122, 0.0], [1.2356, 6.420366, 0.0], [1.2356, -3.56687, 24.167073]], "positions": [[3.100366, 3.235966, 21.185247], [8.055972, 4.719148, 19.169627], [3.101039, -1.032847, 21.158778], [1.825695, -1.72801, 19.14386], [4.313037, 1.068744, 21.186823], [3.058872, 0.349463, 19.169151], [5.59066, 3.202059, 21.18857], [4.335602, 2.492534, 19.181793], [5.532594, -1.06697, 21.182641], [5.567876, 4.544062, 19.225701], [6.761292, 1.088666, 21.155356], [5.450063, 0.366331, 19.213679], [8.013566, 3.208045, 21.154938], [6.825355, 2.500487, 19.162715], [0.611817, 0.37192, 1.011531], [8.012807, 4.631955, 23.234833], [1.849606, 2.508872, 1.014577], [1.843411, -1.746831, 23.242038], [3.085197, 4.64124, 1.023004], [3.087362, 0.371272, 23.21819], [4.330093, 6.794848, 1.02396], [4.340656, 2.498816, 23.253573], [4.319821, 2.511604, 1.002912], [4.309025, -1.773425, 23.21027], [5.554692, 4.655077, 1.0172], [5.560682, 0.365575, 23.211306], [6.798381, 6.780423, 1.017212], [6.796985, 2.50864, 23.224747], [0.547962, 0.281442, 5.004512], [5.540151, 1.774727, 3.036669], [1.818968, 2.515473, 5.050257], [0.62316, 1.781565, 3.067689], [3.202759, 4.634756, 5.004399], [1.86185, 3.947087, 3.069302], [3.04346, 0.471605, 5.007438], [3.087056, 6.076144, 3.039285], [4.326514, 2.507248, 5.007162], [3.080339, 1.822304, 3.039914], [5.586966, 4.678893, 5.047982], [4.350591, 3.928015, 3.039715], [6.809384, 6.752073, 5.048311], [5.54332, 6.077791, 3.069153], [1.371915, -1.681827, 15.104773], [6.218995, 0.234162, 17.083238], [4.885251, 3.839943, 15.13559], [3.473088, 3.583789, 17.123996], [7.1517, 2.883159, 15.091638], [5.720776, 2.717617, 17.107084], [3.276913, -0.123935, 15.106263], [1.875327, -0.347926, 17.070987], [6.816409, 5.358606, 15.102328], [4.147053, -1.162755, 17.08325], [2.925133, 2.302411, 15.124942], [7.631207, 4.147299, 17.030017], [5.233287, 1.365374, 15.134363], [3.84197, 1.200867, 17.114608], [2.577081, 4.738975, 11.115905], [6.11083, 0.265798, 13.084676], [4.86826, 3.824752, 11.123797], [3.461403, 3.619301, 13.076732], [7.163689, 2.912337, 11.117131], [5.749218, 2.708508, 13.076116], [3.288732, -0.1464, 11.116086], [1.874169, -0.352946, 13.063845], [6.813982, 5.355793, 11.136254], [5.398767, 5.149672, 13.085193], [2.935471, 2.295621, 11.124198], [1.523365, 2.091879, 13.08309], [5.225716, 1.385865, 11.124391], [3.818833, 1.177379, 13.077166], [2.465832, 4.769495, 7.134808], [7.313355, 6.68414, 9.09994], [4.844997, 3.797113, 7.089198], [3.454545, 3.636918, 9.069593], [1.066103, 0.847918, 7.132069], [5.768507, 2.702372, 9.070362], [4.548493, 6.164757, 7.13098], [1.870209, -0.351568, 9.097213], [6.809951, 5.355483, 7.131456], [5.409825, 5.125288, 9.09905], [2.962998, 2.289751, 7.089613], [1.533619, 2.116112, 9.099618], [5.21039, 1.418848, 7.090947], [3.800659, 1.166272, 9.069773]]}, "relaxed_by_dft_angstrom": {"symbols": ["Re", "Co", "Co", "Co", "Co", "Co", "Co", "Co", "Co", "Co", "Co", "Co", "Co", "Co", "Co", "Co", "Co", "Co", "Co", "Co", "Co", "Co", "Co", "Co", "Co", "Co", "Co", "Co", "Co", "Co", "Co", "Co", "Co", "Co", "Co", "Co", "Co", "Co", "Co", "Co", "Co", "Co", "Co", "Co", "Co", "Co", "Co", "Co", "Co", "Co", "Co", "Co", "Co", "Co", "Co", "Co", "Co", "Co", "Co", "Co", "Co", "Co", "Co", "Co", "Co", "Co", "Co", "Co", "Co", "Co", "Co", "Co", "Co", "Co", "Co", "Co", "Co", "Co", "Co", "Co", "Co", "Co", "Co", "Co"], "cell": [[6.178, 2.140122, 0.0], [1.2356, 6.420366, 0.0], [1.2356, -3.56687, 24.167073]], "positions": [[3.102608, 3.240642, 21.206634], [8.064541, 4.744508, 19.128829], [3.098259, -1.009895, 21.168144], [1.835733, -1.709381, 19.120023], [4.335934, 1.066644, 21.19074], [3.062413, 0.361895, 19.168378], [5.603547, 3.20775, 21.194492], [4.337915, 2.492827, 19.161487], [5.529357, -1.069886, 21.183096], [5.566576, 4.548121, 19.230361], [6.763411, 1.108347, 21.156104], [5.457626, 0.376774, 19.206665], [8.015465, 3.209099, 21.153477], [6.830648, 2.516816, 19.153296], [0.610906, 0.371501, 1.029816], [8.013972, 4.635192, 23.251756], [1.84978, 2.513419, 1.026684], [1.847181, -1.745659, 23.256501], [3.087009, 4.637342, 1.034563], [3.086089, 0.380164, 23.21426], [4.333808, 6.796972, 1.039071], [4.339667, 2.498949, 23.270733], [4.31599, 2.510629, 1.015509], [4.304936, -1.775531, 23.207441], [5.550804, 4.657513, 1.03285], [5.569913, 0.365801, 23.206086], [6.797374, 6.775402, 1.034807], [6.798773, 2.510773, 23.227327], [0.545358, 0.274708, 5.01408], [5.538635, 1.77375, 3.037916], [1.816563, 2.512268, 5.055363], [0.623319, 1.780349, 3.068923], [3.202599, 4.629134, 5.008964], [1.860726, 3.946903, 3.076167], [3.038869, 0.468182, 5.011581], [3.086233, 6.072089, 3.041353], [4.323087, 2.503426, 5.013455], [3.07772, 1.818882, 3.044532], [5.587102, 4.675603, 5.05106], [4.351618, 3.924398, 3.042936], [6.805908, 6.748881, 5.056031], [5.542355, 6.076219, 3.076627], [1.368664, -1.690453, 15.097055], [6.210898, 0.224489, 17.06986], [4.882958, 3.835846, 15.128653], [3.468788, 3.57811, 17.114159], [7.149724, 2.874908, 15.075891], [5.717506, 2.703807, 17.096911], [3.273078, -0.132445, 15.099477], [1.871196, -0.356162, 17.062831], [6.814072, 5.351316, 15.09367], [4.14433, -1.168945, 17.083083], [2.923816, 2.296316, 15.114339], [7.618414, 4.134161, 17.017147], [5.228138, 1.361336, 15.122769], [3.836838, 1.191855, 17.103634], [2.576734, 4.738434, 11.11166], [6.109976, 0.263763, 13.0824], [4.869653, 3.824138, 11.117846], [3.460966, 3.616176, 13.073383], [7.163926, 2.911507, 11.113641], [5.748349, 2.706157, 13.074702], [3.287529, -0.147477, 11.110803], [1.873452, -0.355816, 13.063811], [6.813976, 5.354711, 11.130718], [5.398619, 5.147107, 13.082796], [2.93643, 2.294468, 11.119817], [1.523297, 2.089482, 13.081379], [5.225141, 1.385445, 11.117677], [3.816789, 1.173392, 13.075286], [2.464112, 4.775129, 7.13516], [7.314874, 6.684997, 9.104129], [4.843743, 3.799937, 7.090345], [3.454646, 3.637377, 9.073434], [1.069133, 0.852517, 7.132414], [5.769635, 2.704195, 9.072439], [4.550673, 6.16709, 7.13382], [1.870085, -0.349977, 9.096589], [6.810656, 5.356925, 7.133726], [5.410284, 5.1268, 9.10224], [2.964659, 2.293612, 7.091027], [1.534379, 2.117375, 9.103615], [5.210446, 1.421857, 7.093915], [3.802116, 1.168021, 9.071928]]}}, {"cell": "Σ7(0001) twist boundary with one Re", "site": "in place of one Co, 0.0 Å from site 6, with like sites only 2.42 Å apart, 12 neighbours at 2.48–2.53 Å and the next at 3.44", "energy_from_the_grain_eV": 0.062, "dft_version": "0.2.0", "k_mesh": [5, 5, 2], "energy_eV": -436794.29910504905, "stress_GPa": [[-2.5154, -0.0034, 0.005], [-0.0034, -2.5128, -0.0065], [0.005, -0.0065, -4.2279]], "total_site_moment_bohr_magnetons": 156.99, "start_made_by": "relaxation in the learned potential PET-OMat", "start_angstrom": {"symbols": ["Co", "Co", "Co", "Co", "Co", "Co", "Co", "Co", "Co", "Co", "Co", "Co", "Co", "Co", "Co", "Co", "Co", "Co", "Co", "Co", "Co", "Re", "Co", "Co", "Co", "Co", "Co", "Co", "Co", "Co", "Co", "Co", "Co", "Co", "Co", "Co", "Co", "Co", "Co", "Co", "Co", "Co", "Co", "Co", "Co", "Co", "Co", "Co", "Co", "Co", "Co", "Co", "Co", "Co", "Co", "Co", "Co", "Co", "Co", "Co", "Co", "Co", "Co", "Co", "Co", "Co", "Co", "Co", "Co", "Co", "Co", "Co", "Co", "Co", "Co", "Co", "Co", "Co", "Co", "Co", "Co", "Co", "Co", "Co"], "cell": [[6.178, 2.140122, 0.0], [1.2356, 6.420366, 0.0], [1.2356, -3.56687, 24.167073]], "positions": [[3.09473, 3.246652, 21.155803], [8.103835, 4.725968, 19.195233], [3.107478, -1.071788, 21.151815], [1.845325, -1.737495, 19.161476], [4.308053, 1.061954, 21.155803], [3.071155, 0.331889, 19.161476], [5.593396, 3.205073, 21.155803], [4.33206, 2.504559, 19.213074], [5.56766, -1.062311, 21.164979], [5.605568, 4.547769, 19.195233], [6.789543, 1.073008, 21.151815], [5.464777, 0.380064, 19.195233], [8.041559, 3.232214, 21.151815], [6.8441, 2.498918, 19.161476], [0.599545, 0.377162, 1.03871], [8.013305, 4.635398, 23.203453], [1.851933, 2.495513, 1.004468], [1.840006, -1.754284, 23.211899], [3.098297, 4.61605, 1.03871], [3.088353, 0.335677, 23.211899], [4.355937, 6.80071, 1.03871], [4.33206, 2.504559, 23.227473], [4.33206, 2.504559, 1.001024], [4.336797, -1.748913, 23.203453], [5.564288, 4.656936, 1.004468], [5.588476, 0.346949, 23.203453], [6.815558, 6.781596, 1.004468], [6.83222, 2.511919, 23.211899], [0.558244, 0.274947, 5.005105], [5.543577, 1.765951, 3.044807], [1.823636, 2.512075, 5.053462], [0.632326, 1.780803, 3.072124], [3.207471, 4.631389, 5.005105], [1.866319, 3.942618, 3.072124], [3.052466, 0.467221, 5.005105], [3.09646, 6.071429, 3.030496], [4.33206, 2.504559, 5.01181], [3.086648, 1.824658, 3.044807], [5.592781, 4.67316, 5.053462], [4.365954, 3.923069, 3.044807], [6.815364, 6.748808, 5.053462], [5.555135, 6.070502, 3.072124], [1.360721, -1.677899, 15.105416], [6.206888, 0.233824, 17.068386], [4.872272, 3.83963, 15.137172], [3.462989, 3.590058, 17.12082], [7.138014, 2.8888, 15.105416], [5.706665, 2.714448, 17.12082], [3.261844, -0.117588, 15.105416], [1.86086, -0.348937, 17.075869], [6.80326, 5.358055, 15.104986], [4.12556, -1.156789, 17.068386], [2.905749, 2.304861, 15.137172], [7.606131, 4.1564, 17.068386], [5.218159, 1.369187, 15.137172], [3.826526, 1.209173, 17.12082], [2.566203, 4.741958, 11.120393], [6.098399, 0.267693, 13.088709], [4.857305, 3.827057, 11.128233], [3.449353, 3.620396, 13.081212], [7.152631, 2.915136, 11.120393], [5.739757, 2.711087, 13.081212], [3.277344, -0.143416, 11.120393], [1.86086, -0.348937, 13.068372], [6.80326, 5.358055, 11.140356], [5.386074, 5.152688, 13.088709], [2.924121, 2.298186, 11.128233], [1.511706, 2.093299, 13.088709], [5.214753, 1.388435, 11.128233], [3.80707, 1.182195, 13.081212], [2.458624, 4.773197, 7.13442], [7.305466, 6.687089, 9.103248], [4.835417, 3.801249, 7.094405], [3.445033, 3.640139, 9.073873], [1.055475, 0.852561, 7.13442], [5.759014, 2.704958, 9.073873], [4.539679, 6.168164, 7.13442], [1.86086, -0.348937, 9.099767], [6.80326, 5.358055, 7.136164], [5.401178, 5.128461, 9.103248], [2.957415, 2.292136, 7.094405], [1.525134, 2.118493, 9.103248], [5.203347, 1.420295, 7.094405], [3.792133, 1.168582, 9.073873]]}, "relaxed_by_dft_angstrom": {"symbols": ["Co", "Co", "Co", "Co", "Co", "Co", "Co", "Co", "Co", "Co", "Co", "Co", "Co", "Co", "Co", "Co", "Co", "Co", "Co", "Co", "Co", "Re", "Co", "Co", "Co", "Co", "Co", "Co", "Co", "Co", "Co", "Co", "Co", "Co", "Co", "Co", "Co", "Co", "Co", "Co", "Co", "Co", "Co", "Co", "Co", "Co", "Co", "Co", "Co", "Co", "Co", "Co", "Co", "Co", "Co", "Co", "Co", "Co", "Co", "Co", "Co", "Co", "Co", "Co", "Co", "Co", "Co", "Co", "Co", "Co", "Co", "Co", "Co", "Co", "Co", "Co", "Co", "Co", "Co", "Co", "Co", "Co", "Co", "Co"], "cell": [[6.178, 2.140122, 0.0], [1.2356, 6.420366, 0.0], [1.2356, -3.56687, 24.167073]], "positions": [[3.100336, 3.245908, 21.144155], [8.102599, 4.729044, 19.184655], [3.10804, -1.075553, 21.153529], [1.839212, -1.734705, 19.152137], [4.305895, 1.067181, 21.144155], [3.071795, 0.3252, 19.152137], [5.589949, 3.200589, 21.144155], [4.33206, 2.504559, 19.196683], [5.56766, -1.062311, 21.162627], [5.60885, 4.547301, 19.184655], [6.786002, 1.074403, 21.153529], [5.46273, 0.377456, 19.184655], [8.044537, 3.234584, 21.153529], [6.849573, 2.502818, 19.152137], [0.594923, 0.383913, 1.066217], [8.005288, 4.636522, 23.19664], [1.851588, 2.488394, 1.005584], [1.826123, -1.748894, 23.203662], [3.094762, 4.608671, 1.066217], [3.090626, 0.320959, 23.203662], [4.364095, 6.801338, 1.066217], [4.33206, 2.504559, 23.23173], [4.33206, 2.504559, 1.006642], [4.341779, -1.742531, 23.19664], [5.558296, 4.660793, 1.005584], [5.591512, 0.339443, 23.19664], [6.821895, 6.784857, 1.005584], [6.84383, 2.521247, 23.203662], [0.558127, 0.274315, 5.009665], [5.540311, 1.762679, 3.051548], [1.821939, 2.510846, 5.065527], [0.632066, 1.782994, 3.0798], [3.208074, 4.631604, 5.009665], [1.864551, 3.941297, 3.0798], [3.051978, 0.467637, 5.009665], [3.09646, 6.071429, 3.032518], [4.33206, 2.504559, 5.022459], [3.085447, 1.829123, 3.051548], [5.592565, 4.675244, 5.065527], [4.370421, 3.921876, 3.051548], [6.817276, 6.747953, 5.065527], [5.557163, 6.069631, 3.0798], [1.361128, -1.678045, 15.096938], [6.208796, 0.234328, 17.060509], [4.872077, 3.838997, 15.129576], [3.462807, 3.589582, 17.116094], [7.137684, 2.88852, 15.096938], [5.706344, 2.714843, 17.116094], [3.261767, -0.117163, 15.096938], [1.86086, -0.348937, 17.067404], [6.80326, 5.358055, 15.101437], [4.12417, -1.155389, 17.060509], [2.906394, 2.305009, 15.129576], [7.605613, 4.154496, 17.060509], [5.217708, 1.369672, 15.129576], [3.827029, 1.209253, 17.116094], [2.566271, 4.742704, 11.11829], [6.098289, 0.267766, 13.088328], [4.85703, 3.826026, 11.125131], [3.449164, 3.621015, 13.081876], [7.153244, 2.914705, 11.11829], [5.740387, 2.710942, 13.081876], [3.276664, -0.143731, 11.11829], [1.86086, -0.348937, 13.069945], [6.80326, 5.358055, 11.137191], [5.386065, 5.152555, 13.088328], [2.925151, 2.298464, 11.125131], [1.511826, 2.093357, 13.088328], [5.213998, 1.389188, 11.125131], [3.806629, 1.181721, 13.081876], [2.457226, 4.773564, 7.137205], [7.306002, 6.687257, 9.109762], [4.833344, 3.800451, 7.099726], [3.443927, 3.639699, 9.07926], [1.056493, 0.853589, 7.137205], [5.759186, 2.706135, 9.07926], [4.540061, 6.166769, 7.137205], [1.86086, -0.348937, 9.100529], [6.80326, 5.358055, 7.141694], [5.400767, 5.128842, 9.109762], [2.959143, 2.290738, 7.099726], [1.525011, 2.117945, 9.109762], [5.203693, 1.422489, 7.099726], [3.793066, 1.167844, 9.07926]]}}], "run_times": ["r²SCAN lattice constants in the DFT code (2 atoms): 114 s on 16 vCPUs (AMD EPYC).", "r²SCAN equation of state in the DFT code (2 atoms): 35 s on 16 vCPUs (AMD EPYC).", "vibrations with the learned potential PET-OMat (96 atoms): 72 s on 16 vCPUs (AMD EPYC).", "search for sites, and vibrations, with the learned potential PET-OMat, 4 runs (80 to 96 atoms): 69 to 226 s each on 16 vCPUs (AMD EPYC, Intel Xeon).", "r²SCAN relaxation, 13 runs (80 to 96 atoms): 153 to 4,442 s each on 60 vCPUs (AMD EPYC, Intel Xeon).", "search for the boundary's structure with the learned potential PET-OMat, 3 runs (80 to 96 atoms): 78 to 117 s each on 16 vCPUs (Intel Xeon).", "r²SCAN relaxation (84 atoms): 2,105 s on 16 vCPUs (Intel Xeon)."]}